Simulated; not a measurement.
{"material": "Mn in Ru at 600 K", "family": "solutes at the grain boundaries of liners, plugs and other chip metals", "design": {"metal": "Ru", "solute": "Mn", "kelvin": 600}, "subject": "A solute's segregation to high-angle grain boundaries of a metal", "method": "The DFT code: r²SCAN with PAW at 420 eV and Gaussian smearing of 0.2 eV, extrapolated to none, with spin where the host is Co, and a starting spin on solutes that may keep one. One solute lies in a crystal of 96 to 128 atoms, or at one of three high-angle boundaries in a periodic bicrystal of 80 to 112. The learned potential PET-OMat (or PET-MAD, for Ti, and for O and F in Co, Mo and W) picks up to four sites at each, and DFT relaxes them. The boundaries' widths, the harmonic vibrations and the thermal expansion come from such a potential. White and Coghlan's isotherm combines the sites. Each energy is corrected, from DFT's stress, for the strain that the cell would release if the grain could swell or the boundary widen. The boundary's stiffness is the potential's.", "check_against_measurements": {"summary": "No usable free energy of one solute was found measured in any of these metals, so the checks are on others. On fourteen pairs in Cu, Ni, Al, Pt and Nb, the change between two solutes was 0.28 eV off, against 0.46 for predicting no change, and on ten in Fe it was 0.55 against 0.35, mostly since P and S were 1.1 and 0.7 eV too strong, with nearly every large change in the right direction. The measured values were about 0.6 of ours, so the error grows with the strength. Four pairs in hcp metals were checked, which is too few for a verdict. Ca and Y in Mg (−0.37 and −0.25 eV) were near the −0.32 and −0.27 that we derived from single boundaries' profiles (Mouhib 2024, whose own value from the peak is about −0.16, and Robson 2016). Co and Cr in Zr were too strong by 1.2 and 0.5 eV, against tracer diffusion's −0.07 and 0 (Corvalán Moya 2007), and the cause is unchecked. In an as-grown Ru film, which needn't be at equilibrium, one impurity that segregates in our calculation wasn't enriched at the boundaries (Wang and co-workers). Nothing checks the deepest site or the added volume, and the clean boundaries' energies, which the reports print, failed a check against hot metals, by threefold in W and Mo.", "properties": {"free energy of segregation to the boundaries": {"bar": "unchecked", "least_change_taken_as_resolved": "0.7 eV"}}, "failed": {"a clean boundary's energy": "an error in a change of 0.60 in the logarithm, against a bar of 0.30 and 0.50 for predicting no change"}}, "limits": "Three ordered boundaries stand for a polycrystal's. The sites fill independently, so solutes neither attract nor repel one another, beyond their own images 5 to 10 Å away. Whether the solute would dissolve or precipitate isn't tested. A site is set aside if the boundary rebuilds around it and stays so without the solute. In the small cell one grain can slide about 1 Å towards a solute. Such sites are kept, and their number is rough. A solute with no preference comes out near −0.05 eV, since the sites that are counted can make several monolayers. The boundaries in Ti, hcp Co and Au include twins or other boundaries of low energy, since some that are more general rebuild in the potential. r²SCAN in the DFT code gives hcp Co a fault of −75 mJ/m², against a measured 27 (Korner 1983), and magnetises Pd, which is held nonmagnetic here. The causes are unchecked. A solute with spin starts from one state in each cell, and no lower one is sought. In test cells of non-magnetic metals, of which only Cu's had a grain boundary, other starts lowered none by more than 0.13 eV, except Co in Au (0.7 eV). At the twist boundaries of Ti and hcp Co, the k-mesh lacks some of the cell's symmetry along its long axis, which the DFT code may warn of. The effect wasn't measured.", "values": [{"property": "volume that one dissolved atom adds", "value": -0.352, "unit": "Å³"}, {"property": "free energy of segregation to the boundaries", "value": -0.323, "unit": "eV"}, {"property": "segregation energy at the deepest site that was calculated", "value": -0.356, "unit": "eV"}], "free_energy_of_segregation_eV_by_kelvin": {"400": -0.325, "500": -0.324, "600": -0.323, "700": -0.323, "800": -0.325, "900": -0.328}, "report": "Ru is hcp here, with a = 2.704 Å, c = 4.262 Å and a bulk modulus of 339 GPa.\nIn the grain, Mn (in place of one Ru, 12 neighbours at 2.65–2.71 Å and the next at 3.78, +3.2 µB) changes the volume by -0.35 Å³, or -3% of one Ru atom's. The learned potential PET-OMat relaxed that cell, and r²SCAN relaxed it further.\nThe energy to move one Mn from the grain to each site, without vibrations, so that a negative one attracts it. The learned potential PET-OMat picked and first relaxed these sites, and r²SCAN in the DFT code relaxed them further wherever its forces asked for that. A site's number names a place in that clean boundary, and is the same for every solute in this metal. Its count can take in other sites that are nearly alike.\n  Σ7(21-30) tilt, clean 1.90 J/m² at 0 K:\n    -0.36 eV, counted as 6.6 sites/nm² (in place of one Ru, 0.1 Å from site 2, 10 neighbours at 2.55–2.84 Å and the next at 3.59, +3.4 µB)\n    -0.28 eV, counted as 6.6 sites/nm² (in place of one Ru, 0.1 Å from site 1, 10 neighbours at 2.41–2.68 Å and the next at 3.56, +2.8 µB)\n    -0.11 eV, counted as 6.6 sites/nm² (in place of one Ru, 0.0 Å from site 7, 12 neighbours at 2.60–2.76 Å and the next at 3.70, +3.2 µB)\n  (11-22) twin, clean 0.77 J/m² at 0 K:\n    -0.10 eV, counted as 16.9 sites/nm² (in place of one Ru, 0.0 Å from site 1, with like sites only 2.50 Å apart, 11 neighbours at 2.50–2.77 Å and the next at 3.63, +3.2 µB)\n    -0.06 eV, counted as 25.4 sites/nm² (in place of one Ru, 0.0 Å from site 4, with like sites only 2.63 Å apart, 12 neighbours at 2.63–2.75 Å and the next at 3.72, +3.2 µB)\n    -0.05 eV, counted as 16.9 sites/nm² (in place of one Ru, 0.0 Å from site 2, with like sites only 2.65 Å apart, 12 neighbours at 2.61–2.73 Å and the next at 3.73, +3.2 µB)\n  Σ7(0001) twist, clean 1.19 J/m² at 0 K:\n    -0.35 eV, counted as 2.3 sites/nm² (in place of one Ru, 0.3 Å from site 14, 13 neighbours at 2.48–3.38 Å and the next at 3.71, +3.4 µB)\n    -0.33 eV, counted as 15.8 sites/nm² (in place of one Ru, 0.2 Å from site 6, 12 neighbours at 2.47–3.20 Å and the next at 3.51, +3.4 µB)\n    -0.31 eV, counted as 2.3 sites/nm² (in place of one Ru, 0.2 Å from site 2, 10 neighbours at 2.47–2.78 Å and the next at 3.06, +3.4 µB)\nTo the three boundaries together, at 600 K and a quarter of a monolayer, the free energy of segregation is -0.32 eV. It would be -0.30 without the vibrations and thermal expansion, which are the learned potential's, on the structures that it relaxed.", "cells": [{"cell": "clean grain", "k_mesh": [5, 5, 5], "energy_eV": -565507.420461315, "stress_GPa": [[-0.1759, 0.0, -0.0], [0.0, -0.1759, -0.0], [-0.0, -0.0, -0.1115]], "total_site_moment_bohr_magnetons": 0.0, "start_made_by": "the ideal lattice", "start_angstrom": {"symbols": ["Ru", "Ru", "Ru", "Ru", "Ru", "Ru", "Ru", "Ru", "Ru", "Ru", "Ru", "Ru", "Ru", "Ru", "Ru", "Ru", "Ru", "Ru", "Ru", "Ru", "Ru", "Ru", "Ru", "Ru", "Ru", "Ru", "Ru", "Ru", "Ru", "Ru", "Ru", "Ru", "Ru", "Ru", "Ru", "Ru", "Ru", "Ru", "Ru", "Ru", "Ru", "Ru", "Ru", "Ru", "Ru", "Ru", "Ru", "Ru", "Ru", "Ru", "Ru", "Ru", "Ru", "Ru", "Ru", "Ru", "Ru", "Ru", "Ru", "Ru", "Ru", "Ru", "Ru", "Ru", "Ru", "Ru", "Ru", "Ru", "Ru", "Ru", "Ru", "Ru", "Ru", "Ru", "Ru", "Ru", "Ru", "Ru", "Ru", "Ru", "Ru", "Ru", "Ru", "Ru", "Ru", "Ru", "Ru", "Ru", "Ru", "Ru", "Ru", "Ru", "Ru", "Ru", "Ru", "Ru"], "cell": [[10.8148, 0.0, 0.0], [-5.4074, 9.365892, 0.0], [0.0, 0.0, 12.7848]], "positions": [[0.0, 0.0, 0.0], [0.0, 1.560982, 2.1308], [0.0, 0.0, 4.2616], [0.0, 1.560982, 6.3924], [0.0, 0.0, 8.5232], [0.0, 1.560982, 10.654], [-1.35185, 2.341473, 0.0], [-1.35185, 3.902455, 2.1308], [-1.35185, 2.341473, 4.2616], [-1.35185, 3.902455, 6.3924], [-1.35185, 2.341473, 8.5232], [-1.35185, 3.902455, 10.654], [-2.7037, 4.682946, 0.0], [-2.7037, 6.243928, 2.1308], [-2.7037, 4.682946, 4.2616], [-2.7037, 6.243928, 6.3924], [-2.7037, 4.682946, 8.5232], [-2.7037, 6.243928, 10.654], [-4.05555, 7.024419, 0.0], [-4.05555, 8.585401, 2.1308], [-4.05555, 7.024419, 4.2616], [-4.05555, 8.585401, 6.3924], [-4.05555, 7.024419, 8.5232], [-4.05555, 8.585401, 10.654], [2.7037, 0.0, 0.0], [2.7037, 1.560982, 2.1308], [2.7037, 0.0, 4.2616], [2.7037, 1.560982, 6.3924], [2.7037, 0.0, 8.5232], [2.7037, 1.560982, 10.654], [1.35185, 2.341473, 0.0], [1.35185, 3.902455, 2.1308], [1.35185, 2.341473, 4.2616], [1.35185, 3.902455, 6.3924], [1.35185, 2.341473, 8.5232], [1.35185, 3.902455, 10.654], [0.0, 4.682946, 0.0], [0.0, 6.243928, 2.1308], [0.0, 4.682946, 4.2616], [0.0, 6.243928, 6.3924], [0.0, 4.682946, 8.5232], [0.0, 6.243928, 10.654], [-1.35185, 7.024419, 0.0], [-1.35185, 8.585401, 2.1308], [-1.35185, 7.024419, 4.2616], [-1.35185, 8.585401, 6.3924], [-1.35185, 7.024419, 8.5232], [-1.35185, 8.585401, 10.654], [5.4074, 0.0, 0.0], [5.4074, 1.560982, 2.1308], [5.4074, 0.0, 4.2616], [5.4074, 1.560982, 6.3924], [5.4074, 0.0, 8.5232], [5.4074, 1.560982, 10.654], [4.05555, 2.341473, 0.0], [4.05555, 3.902455, 2.1308], [4.05555, 2.341473, 4.2616], [4.05555, 3.902455, 6.3924], [4.05555, 2.341473, 8.5232], [4.05555, 3.902455, 10.654], [2.7037, 4.682946, 0.0], [2.7037, 6.243928, 2.1308], [2.7037, 4.682946, 4.2616], [2.7037, 6.243928, 6.3924], [2.7037, 4.682946, 8.5232], [2.7037, 6.243928, 10.654], [1.35185, 7.024419, 0.0], [1.35185, 8.585401, 2.1308], [1.35185, 7.024419, 4.2616], [1.35185, 8.585401, 6.3924], [1.35185, 7.024419, 8.5232], [1.35185, 8.585401, 10.654], [8.1111, 0.0, 0.0], [8.1111, 1.560982, 2.1308], [8.1111, 0.0, 4.2616], [8.1111, 1.560982, 6.3924], [8.1111, 0.0, 8.5232], [8.1111, 1.560982, 10.654], [6.75925, 2.341473, 0.0], [6.75925, 3.902455, 2.1308], [6.75925, 2.341473, 4.2616], [6.75925, 3.902455, 6.3924], [6.75925, 2.341473, 8.5232], [6.75925, 3.902455, 10.654], [5.4074, 4.682946, 0.0], [5.4074, 6.243928, 2.1308], [5.4074, 4.682946, 4.2616], [5.4074, 6.243928, 6.3924], [5.4074, 4.682946, 8.5232], [5.4074, 6.243928, 10.654], [4.05555, 7.024419, 0.0], [4.05555, 8.585401, 2.1308], [4.05555, 7.024419, 4.2616], [4.05555, 8.585401, 6.3924], [4.05555, 7.024419, 8.5232], [4.05555, 8.585401, 10.654]]}, "relaxed_by_dft_angstrom": {"symbols": ["Ru", "Ru", "Ru", "Ru", "Ru", "Ru", "Ru", "Ru", "Ru", "Ru", "Ru", "Ru", "Ru", "Ru", "Ru", "Ru", "Ru", "Ru", "Ru", "Ru", "Ru", "Ru", "Ru", "Ru", "Ru", "Ru", "Ru", "Ru", "Ru", "Ru", "Ru", "Ru", "Ru", "Ru", "Ru", "Ru", "Ru", "Ru", "Ru", "Ru", "Ru", "Ru", "Ru", "Ru", "Ru", "Ru", "Ru", "Ru", "Ru", "Ru", "Ru", "Ru", "Ru", "Ru", "Ru", "Ru", "Ru", "Ru", "Ru", "Ru", "Ru", "Ru", "Ru", "Ru", "Ru", "Ru", "Ru", "Ru", "Ru", "Ru", "Ru", "Ru", "Ru", "Ru", "Ru", "Ru", "Ru", "Ru", "Ru", "Ru", "Ru", "Ru", "Ru", "Ru", "Ru", "Ru", "Ru", "Ru", "Ru", "Ru", "Ru", "Ru", "Ru", "Ru", "Ru", "Ru"], "cell": [[10.8148, 0.0, 0.0], [-5.4074, 9.365892, 0.0], [0.0, 0.0, 12.7848]], "positions": [[-0.0, -0.0, -0.0], [0.0, 1.560982, 2.1308], [-0.0, -0.0, 4.2616], [0.0, 1.560982, 6.3924], [-0.0, -0.0, 8.5232], [0.0, 1.560982, 10.654], [-1.35185, 2.341473, -0.0], [-1.35185, 3.902455, 2.1308], [-1.35185, 2.341473, 4.2616], [-1.35185, 3.902455, 6.3924], [-1.35185, 2.341473, 8.5232], [-1.35185, 3.902455, 10.654], [-2.7037, 4.682946, -0.0], [-2.7037, 6.243928, 2.1308], [-2.7037, 4.682946, 4.2616], [-2.7037, 6.243928, 6.3924], [-2.7037, 4.682946, 8.5232], [-2.7037, 6.243928, 10.654], [-4.05555, 7.024419, -0.0], [-4.05555, 8.585401, 2.1308], [-4.05555, 7.024419, 4.2616], [-4.05555, 8.585401, 6.3924], [-4.05555, 7.024419, 8.5232], [-4.05555, 8.585401, 10.654], [2.7037, -0.0, -0.0], [2.7037, 1.560982, 2.1308], [2.7037, -0.0, 4.2616], [2.7037, 1.560982, 6.3924], [2.7037, -0.0, 8.5232], [2.7037, 1.560982, 10.654], [1.35185, 2.341473, -0.0], [1.35185, 3.902455, 2.1308], [1.35185, 2.341473, 4.2616], [1.35185, 3.902455, 6.3924], [1.35185, 2.341473, 8.5232], [1.35185, 3.902455, 10.654], [-0.0, 4.682946, -0.0], [0.0, 6.243928, 2.1308], [-0.0, 4.682946, 4.2616], [0.0, 6.243928, 6.3924], [-0.0, 4.682946, 8.5232], [0.0, 6.243928, 10.654], [-1.35185, 7.024419, -0.0], [-1.35185, 8.585401, 2.1308], [-1.35185, 7.024419, 4.2616], [-1.35185, 8.585401, 6.3924], [-1.35185, 7.024419, 8.5232], [-1.35185, 8.585401, 10.654], [5.4074, -0.0, -0.0], [5.4074, 1.560982, 2.1308], [5.4074, -0.0, 4.2616], [5.4074, 1.560982, 6.3924], [5.4074, -0.0, 8.5232], [5.4074, 1.560982, 10.654], [4.05555, 2.341473, -0.0], [4.05555, 3.902455, 2.1308], [4.05555, 2.341473, 4.2616], [4.05555, 3.902455, 6.3924], [4.05555, 2.341473, 8.5232], [4.05555, 3.902455, 10.654], [2.7037, 4.682946, -0.0], [2.7037, 6.243928, 2.1308], [2.7037, 4.682946, 4.2616], [2.7037, 6.243928, 6.3924], [2.7037, 4.682946, 8.5232], [2.7037, 6.243928, 10.654], [1.35185, 7.024419, -0.0], [1.35185, 8.585401, 2.1308], [1.35185, 7.024419, 4.2616], [1.35185, 8.585401, 6.3924], [1.35185, 7.024419, 8.5232], [1.35185, 8.585401, 10.654], [8.1111, -0.0, -0.0], [8.1111, 1.560982, 2.1308], [8.1111, -0.0, 4.2616], [8.1111, 1.560982, 6.3924], [8.1111, -0.0, 8.5232], [8.1111, 1.560982, 10.654], [6.75925, 2.341473, -0.0], [6.75925, 3.902455, 2.1308], [6.75925, 2.341473, 4.2616], [6.75925, 3.902455, 6.3924], [6.75925, 2.341473, 8.5232], [6.75925, 3.902455, 10.654], [5.4074, 4.682946, -0.0], [5.4074, 6.243928, 2.1308], [5.4074, 4.682946, 4.2616], [5.4074, 6.243928, 6.3924], [5.4074, 4.682946, 8.5232], [5.4074, 6.243928, 10.654], [4.05555, 7.024419, -0.0], [4.05555, 8.585401, 2.1308], [4.05555, 7.024419, 4.2616], [4.05555, 8.585401, 6.3924], [4.05555, 7.024419, 8.5232], [4.05555, 8.585401, 10.654]]}}, {"cell": "grain with one Mn", "site": "in place of one Ru, 12 neighbours at 2.65–2.71 Å and the next at 3.78, +3.2 µB", "energy_from_the_grain_eV": 0.0, "dft_version": "0.2.0", "k_mesh": [5, 5, 5], "energy_eV": -563520.7033340868, "stress_GPa": [[-0.0348, -0.0, -0.0], [-0.0, -0.0348, -0.0], [-0.0, -0.0, -0.1172]], "total_site_moment_bohr_magnetons": 1.74, "start_made_by": "relaxation in the learned potential PET-OMat", "start_angstrom": {"symbols": ["Mn", "Ru", "Ru", "Ru", "Ru", "Ru", "Ru", "Ru", "Ru", "Ru", "Ru", "Ru", "Ru", "Ru", "Ru", "Ru", "Ru", "Ru", "Ru", "Ru", "Ru", "Ru", "Ru", "Ru", "Ru", "Ru", "Ru", "Ru", "Ru", "Ru", "Ru", "Ru", "Ru", "Ru", "Ru", "Ru", "Ru", "Ru", "Ru", "Ru", "Ru", "Ru", "Ru", "Ru", "Ru", "Ru", "Ru", "Ru", "Ru", "Ru", "Ru", "Ru", "Ru", "Ru", "Ru", "Ru", "Ru", "Ru", "Ru", "Ru", "Ru", "Ru", "Ru", "Ru", "Ru", "Ru", "Ru", "Ru", "Ru", "Ru", "Ru", "Ru", "Ru", "Ru", "Ru", "Ru", "Ru", "Ru", "Ru", "Ru", "Ru", "Ru", "Ru", "Ru", "Ru", "Ru", "Ru", "Ru", "Ru", "Ru", "Ru", "Ru", "Ru", "Ru", "Ru", "Ru"], "cell": [[10.8148, 0.0, 0.0], [-5.4074, 9.365892, 0.0], [0.0, 0.0, 12.7848]], "positions": [[0.000944, 0.003896, 0.004883], [0.000944, 1.548483, 2.118256], [0.000944, 0.003896, 4.257538], [0.000944, 1.562706, 6.397283], [0.000944, 0.003896, 8.537028], [0.000944, 1.548483, 10.67631], [-1.346443, 2.32965, 0.004883], [-1.3504, 3.905045, 2.133646], [-1.349324, 2.344223, 4.265759], [-1.350887, 3.906334, 6.397283], [-1.349324, 2.344223, 8.528808], [-1.3504, 3.905045, 10.660921], [-2.703503, 4.686411, 0.004883], [-2.703634, 6.248915, 2.133646], [-2.702912, 4.686752, 4.265347], [-2.702762, 6.24785, 6.397283], [-2.702912, 4.686752, 8.52922], [-2.703634, 6.248915, 10.660921], [-4.065987, 7.04004, 0.004883], [-4.068805, 8.597495, 2.118256], [-4.054808, 7.030259, 4.265759], [-4.056487, 8.590384, 6.397283], [-4.054808, 7.030259, 8.528808], [-4.068805, 8.597495, 10.67631], [2.688799, 0.007891, 0.004883], [2.702196, 1.563465, 2.133163], [2.70286, 0.0031, 4.265759], [2.703264, 1.564082, 6.397283], [2.70286, 0.0031, 8.528808], [2.702196, 1.563465, 10.661404], [1.348331, 2.32965, 0.004883], [1.352288, 3.905045, 2.133646], [1.351212, 2.344223, 4.265759], [1.352775, 3.906334, 6.397283], [1.351212, 2.344223, 8.528808], [1.352288, 3.905045, 10.660921], [0.000944, 4.688013, 0.004883], [0.000944, 6.247824, 2.136042], [0.000944, 4.685478, 4.265346], [0.000944, 6.247824, 6.397283], [0.000944, 4.685478, 8.52922], [0.000944, 6.247824, 10.658524], [-1.349892, 7.02773, 0.004883], [-1.35229, 8.589512, 2.133646], [-1.352087, 7.028997, 4.265346], [-1.350931, 8.58929, 6.397283], [-1.352087, 7.028997, 8.52922], [-1.35229, 8.589512, 10.660921], [5.408344, 0.004759, 0.004883], [5.408344, 1.564432, 2.134706], [5.408344, 0.004076, 4.265347], [5.408344, 1.564389, 6.397283], [5.408344, 0.004076, 8.52922], [5.408344, 1.564432, 10.65986], [4.055343, 2.344705, 0.004883], [4.056107, 3.906575, 2.134706], [4.056099, 2.345141, 4.265769], [4.05607, 3.906596, 6.397283], [4.056099, 2.345141, 8.528797], [4.056107, 3.906575, 10.65986], [2.705391, 4.686411, 0.004883], [2.705522, 6.248915, 2.133646], [2.7048, 4.686752, 4.265347], [2.70465, 6.24785, 6.397283], [2.7048, 4.686752, 8.52922], [2.705522, 6.248915, 10.660921], [1.35178, 7.02773, 0.004883], [1.354178, 8.589512, 2.133646], [1.353975, 7.028997, 4.265346], [1.352819, 8.58929, 6.397283], [1.353975, 7.028997, 8.52922], [1.354178, 8.589512, 10.660921], [8.127889, 0.007891, 0.004883], [8.114493, 1.563465, 2.133163], [8.113828, 0.0031, 4.265759], [8.113424, 1.564082, 6.397283], [8.113828, 0.0031, 8.528808], [8.114493, 1.563465, 10.661404], [6.761345, 2.344705, 0.004883], [6.760581, 3.906575, 2.134706], [6.760589, 2.345141, 4.265769], [6.760618, 3.906596, 6.397283], [6.760589, 2.345141, 8.528797], [6.760581, 3.906575, 10.65986], [5.408344, 4.688171, 0.004883], [5.408344, 6.250652, 2.133163], [5.408344, 4.687299, 4.265769], [5.408344, 6.249418, 6.397283], [5.408344, 4.687299, 8.528797], [5.408344, 6.250652, 10.661404], [4.067876, 7.04004, 0.004883], [4.070693, 8.597495, 2.118256], [4.056696, 7.030259, 4.265759], [4.058375, 8.590384, 6.397283], [4.056696, 7.030259, 8.528808], [4.070693, 8.597495, 10.67631]]}, "relaxed_by_dft_angstrom": {"symbols": ["Mn", "Ru", "Ru", "Ru", "Ru", "Ru", "Ru", "Ru", "Ru", "Ru", "Ru", "Ru", "Ru", "Ru", "Ru", "Ru", "Ru", "Ru", "Ru", "Ru", "Ru", "Ru", "Ru", "Ru", "Ru", "Ru", "Ru", "Ru", "Ru", "Ru", "Ru", "Ru", "Ru", "Ru", "Ru", "Ru", "Ru", "Ru", "Ru", "Ru", "Ru", "Ru", "Ru", "Ru", "Ru", "Ru", "Ru", "Ru", "Ru", "Ru", "Ru", "Ru", "Ru", "Ru", "Ru", "Ru", "Ru", "Ru", "Ru", "Ru", "Ru", "Ru", "Ru", "Ru", "Ru", "Ru", "Ru", "Ru", "Ru", "Ru", "Ru", "Ru", "Ru", "Ru", "Ru", "Ru", "Ru", "Ru", "Ru", "Ru", "Ru", "Ru", "Ru", "Ru", "Ru", "Ru", "Ru", "Ru", "Ru", "Ru", "Ru", "Ru", "Ru", "Ru", "Ru", "Ru"], "cell": [[10.8148, 0.0, 0.0], [-5.4074, 9.365892, 0.0], [0.0, 0.0, 12.7848]], "positions": [[0.000944, 0.003896, 0.004883], [0.000944, 1.562503, 2.143016], [0.000944, 0.003896, 4.263259], [0.000944, 1.563964, 6.397283], [0.000944, 0.003896, 8.531308], [0.000944, 1.562503, 10.651551], [-1.356631, 2.348431, 0.004883], [-1.351733, 3.907281, 2.13716], [-1.352143, 2.345107, 4.268351], [-1.351214, 3.906642, 6.397283], [-1.352143, 2.345107, 8.526215], [-1.351733, 3.907281, 10.657407], [-2.702241, 4.68714, 0.004883], [-2.702365, 6.246643, 2.13716], [-2.7032, 4.686586, 4.267958], [-2.702659, 6.247412, 6.397283], [-2.7032, 4.686586, 8.526608], [-2.702365, 6.246643, 10.657407], [-4.054817, 7.021827, 0.004883], [-4.056663, 8.590485, 2.143016], [-4.055452, 7.027375, 4.268351], [-4.055398, 8.589755, 6.397283], [-4.055452, 7.027375, 8.526215], [-4.056663, 8.590485, 10.651551], [2.710158, 0.007323, 0.004883], [2.703166, 1.564025, 2.132423], [2.705036, 0.005099, 4.268351], [2.703591, 1.564271, 6.397283], [2.705036, 0.005099, 8.526215], [2.703166, 1.564025, 10.662144], [1.358519, 2.348431, 0.004883], [1.353621, 3.907281, 2.13716], [1.354031, 2.345107, 4.268351], [1.353102, 3.906642, 6.397283], [1.354031, 2.345107, 8.526215], [1.353621, 3.907281, 10.657407], [0.000944, 4.687067, 0.004883], [0.000944, 6.247824, 2.137057], [0.000944, 4.687154, 4.266889], [0.000944, 6.247824, 6.397283], [0.000944, 4.687154, 8.527678], [0.000944, 6.247824, 10.657509], [-1.350711, 7.028203, 0.004883], [-1.349688, 8.589549, 2.13716], [-1.350636, 7.02816, 4.266889], [-1.350501, 8.589419, 6.397283], [-1.350636, 7.02816, 8.527678], [-1.349688, 8.589549, 10.657407], [5.408344, 0.003302, 0.004883], [5.408344, 1.56485, 2.137798], [5.408344, 0.004409, 4.267958], [5.408344, 1.565616, 6.397283], [5.408344, 0.004409, 8.526608], [5.408344, 1.56485, 10.656769], [4.055824, 2.344983, 0.004883], [4.05647, 3.906365, 2.137798], [4.055054, 2.344538, 4.265402], [4.057133, 3.905983, 6.397283], [4.055054, 2.344538, 8.529165], [4.05647, 3.906365, 10.656769], [2.704129, 4.68714, 0.004883], [2.704253, 6.246643, 2.13716], [2.705088, 4.686586, 4.267958], [2.704547, 6.247412, 6.397283], [2.705088, 4.686586, 8.526608], [2.704253, 6.246643, 10.657407], [1.352599, 7.028203, 0.004883], [1.351576, 8.589549, 2.13716], [1.352524, 7.02816, 4.266889], [1.352389, 8.589419, 6.397283], [1.352524, 7.02816, 8.527678], [1.351576, 8.589549, 10.657407], [8.106531, 0.007323, 0.004883], [8.113522, 1.564025, 2.132423], [8.111652, 0.005099, 4.268351], [8.113097, 1.564271, 6.397283], [8.111652, 0.005099, 8.526215], [8.113522, 1.564025, 10.662144], [6.760864, 2.344983, 0.004883], [6.760218, 3.906365, 2.137798], [6.761634, 2.344538, 4.265402], [6.759555, 3.905983, 6.397283], [6.761634, 2.344538, 8.529165], [6.760218, 3.906365, 10.656769], [5.408344, 4.687616, 0.004883], [5.408344, 6.249531, 2.132423], [5.408344, 4.688505, 4.265402], [5.408344, 6.24904, 6.397283], [5.408344, 4.688505, 8.529165], [5.408344, 6.249531, 10.662144], [4.056705, 7.021827, 0.004883], [4.058551, 8.590485, 2.143016], [4.05734, 7.027375, 4.268351], [4.057286, 8.589755, 6.397283], [4.05734, 7.027375, 8.526215], [4.058551, 8.590485, 10.651551]]}}, {"cell": "clean Σ7(21-30) tilt boundary", "k_mesh": [4, 5, 2], "energy_eV": -518367.3519199305, "stress_GPa": [[-1.9468, 0.0, -0.1943], [0.0, -1.3993, 0.0], [-0.1943, 0.0, 0.2941]], "total_site_moment_bohr_magnetons": 0.0, "start_made_by": "relaxation in the learned potential PET-OMat", "start_angstrom": {"symbols": ["Ru", "Ru", "Ru", "Ru", "Ru", "Ru", "Ru", "Ru", "Ru", "Ru", "Ru", "Ru", "Ru", "Ru", "Ru", "Ru", "Ru", "Ru", "Ru", "Ru", "Ru", "Ru", "Ru", "Ru", "Ru", "Ru", "Ru", "Ru", "Ru", "Ru", "Ru", "Ru", "Ru", "Ru", "Ru", "Ru", "Ru", "Ru", "Ru", "Ru", "Ru", "Ru", "Ru", "Ru", "Ru", "Ru", "Ru", "Ru", "Ru", "Ru", "Ru", "Ru", "Ru", "Ru", "Ru", "Ru", "Ru", "Ru", "Ru", "Ru", "Ru", "Ru", "Ru", "Ru", "Ru", "Ru", "Ru", "Ru", "Ru", "Ru", "Ru", "Ru", "Ru", "Ru", "Ru", "Ru", "Ru", "Ru", "Ru", "Ru", "Ru", "Ru", "Ru", "Ru", "Ru", "Ru", "Ru", "Ru"], "cell": [[8.5232, 0.0, 0.0], [0.0, 7.153318, 0.0], [1.70464, 0.0, 19.963102]], "positions": [[2.776011, 2.467743, 15.39918], [4.81435, 0.773659, 15.719902], [2.808859, 4.809463, 16.422258], [4.910156, 3.308868, 16.615351], [2.728512, 0.270566, 17.133561], [4.891483, 5.930057, 17.470215], [2.756211, 2.788362, 18.078582], [4.881137, 1.284975, 18.338855], [2.767071, 5.379304, 18.95498], [4.892705, 3.832356, 19.229319], [2.755168, 0.773532, 19.828741], [3.191268, 6.391709, 0.158224], [1.053731, 3.332886, 0.757645], [3.179365, 1.785938, 1.031984], [1.065299, 5.880266, 1.648109], [3.190225, 4.376879, 1.908382], [1.054953, 1.235184, 2.516749], [3.217925, 6.894676, 2.853404], [1.03628, 3.856374, 3.371614], [3.137577, 2.355778, 3.564706], [1.132086, 6.391582, 4.267062], [3.170425, 4.697498, 4.587784], [1.891945, 6.044402, 14.569336], [4.115206, 4.350318, 14.248614], [1.859097, 1.232805, 13.546257], [4.0194, 6.885527, 13.353165], [1.939445, 3.847225, 12.834955], [4.038073, 2.353398, 12.4983], [1.911745, 6.365021, 11.889934], [4.048419, 4.861634, 11.62966], [1.900885, 1.802645, 11.013536], [4.036851, 0.255697, 10.739197], [1.912788, 4.350191, 10.139775], [4.033648, 2.81505, 9.847189], [1.909585, 6.909545, 9.247768], [4.045551, 5.362597, 8.973429], [1.898017, 2.303607, 8.357304], [4.034691, 0.800221, 8.097031], [1.908363, 4.811843, 7.488664], [4.006992, 3.318017, 7.15201], [1.927036, 0.279715, 6.6338], [4.087339, 5.932437, 6.440707], [1.83123, 2.814923, 5.738351], [4.054491, 1.120839, 5.417629], [7.037611, 2.467743, 15.39918], [9.07595, 0.773659, 15.719902], [7.070459, 4.809463, 16.422258], [9.171756, 3.308868, 16.615351], [6.990112, 0.270566, 17.133561], [9.153083, 5.930057, 17.470215], [7.017811, 2.788362, 18.078582], [9.142737, 1.284975, 18.338855], [7.028671, 5.379304, 18.95498], [9.154305, 3.832356, 19.229319], [7.016768, 0.773532, 19.828741], [7.452868, 6.391709, 0.158224], [5.315331, 3.332886, 0.757645], [7.440965, 1.785938, 1.031984], [5.326899, 5.880266, 1.648109], [7.451825, 4.376879, 1.908382], [5.316553, 1.235184, 2.516749], [7.479525, 6.894676, 2.853404], [5.29788, 3.856374, 3.371614], [7.399177, 2.355778, 3.564706], [5.393686, 6.391582, 4.267062], [7.432025, 4.697498, 4.587784], [6.153545, 6.044402, 14.569336], [8.376806, 4.350318, 14.248614], [6.120697, 1.232805, 13.546257], [8.281, 6.885527, 13.353165], [6.201045, 3.847225, 12.834955], [8.299673, 2.353398, 12.4983], [6.173345, 6.365021, 11.889934], [8.310019, 4.861634, 11.62966], [6.162485, 1.802645, 11.013536], [8.298451, 0.255697, 10.739197], [6.174388, 4.350191, 10.139775], [8.295248, 2.81505, 9.847189], [6.171185, 6.909545, 9.247768], [8.307151, 5.362597, 8.973429], [6.159617, 2.303607, 8.357304], [8.296291, 0.800221, 8.097031], [6.169963, 4.811843, 7.488664], [8.268592, 3.318017, 7.15201], [6.188636, 0.279715, 6.6338], [8.348939, 5.932437, 6.440707], [6.09283, 2.814923, 5.738351], [8.316091, 1.120839, 5.417629]]}, "relaxed_by_dft_angstrom": {"symbols": ["Ru", "Ru", "Ru", "Ru", "Ru", "Ru", "Ru", "Ru", "Ru", "Ru", "Ru", "Ru", "Ru", "Ru", "Ru", "Ru", "Ru", "Ru", "Ru", "Ru", "Ru", "Ru", "Ru", "Ru", "Ru", "Ru", "Ru", "Ru", "Ru", "Ru", "Ru", "Ru", "Ru", "Ru", "Ru", "Ru", "Ru", "Ru", "Ru", "Ru", "Ru", "Ru", "Ru", "Ru", "Ru", "Ru", "Ru", "Ru", "Ru", "Ru", "Ru", "Ru", "Ru", "Ru", "Ru", "Ru", "Ru", "Ru", "Ru", "Ru", "Ru", "Ru", "Ru", "Ru", "Ru", "Ru", "Ru", "Ru", "Ru", "Ru", "Ru", "Ru", "Ru", "Ru", "Ru", "Ru", "Ru", "Ru", "Ru", "Ru", "Ru", "Ru", "Ru", "Ru", "Ru", "Ru", "Ru", "Ru"], "cell": [[8.5232, 0.0, 0.0], [0.0, 7.153318, 0.0], [1.70464, 0.0, 19.963102]], "positions": [[2.792939, 2.470579, 15.385663], [4.820038, 0.774963, 15.722525], [2.79721, 4.809615, 16.422747], [4.915034, 3.316141, 16.624051], [2.727698, 0.266132, 17.116726], [4.895806, 5.927528, 17.459346], [2.752251, 2.7919, 18.072593], [4.882865, 1.288611, 18.333454], [2.772863, 5.387952, 18.953972], [4.893718, 3.840813, 19.221853], [2.755332, 0.76991, 19.826138], [3.191104, 6.395331, 0.160826], [1.052719, 3.324428, 0.765111], [3.173573, 1.777289, 1.032992], [1.063571, 5.87663, 1.65351], [3.194185, 4.373341, 1.914371], [1.05063, 1.237713, 2.527618], [3.218738, 6.89911, 2.870238], [1.031402, 3.849101, 3.362913], [3.149226, 2.355627, 3.564217], [1.126398, 6.390279, 4.264439], [3.153497, 4.694662, 4.601301], [1.875017, 6.047238, 14.582852], [4.109518, 4.351622, 14.24599], [1.870746, 1.232956, 13.545768], [4.014522, 6.8928, 13.344464], [1.940258, 3.842791, 12.851789], [4.03375, 2.350869, 12.509169], [1.915705, 6.368559, 11.895922], [4.046691, 4.86527, 11.635061], [1.895093, 1.811293, 11.014543], [4.035839, 0.264154, 10.746662], [1.912624, 4.346569, 10.142377], [4.033812, 2.818672, 9.844587], [1.910598, 6.901087, 9.240302], [4.051343, 5.353948, 8.972421], [1.899745, 2.299971, 8.351903], [4.030731, 0.796682, 8.091042], [1.912686, 4.814372, 7.477795], [4.006178, 3.322451, 7.135175], [1.931914, 0.272442, 6.6425], [4.07569, 5.932286, 6.441196], [1.836918, 2.81362, 5.740974], [4.071419, 1.118003, 5.404112], [7.054539, 2.470579, 15.385663], [9.081638, 0.774963, 15.722525], [7.05881, 4.809615, 16.422747], [9.176634, 3.316141, 16.624051], [6.989298, 0.266132, 17.116726], [9.157406, 5.927528, 17.459346], [7.013851, 2.7919, 18.072593], [9.144465, 1.288611, 18.333454], [7.034463, 5.387952, 18.953972], [9.155318, 3.840813, 19.221853], [7.016932, 0.76991, 19.826138], [7.452704, 6.395331, 0.160826], [5.314319, 3.324428, 0.765111], [7.435173, 1.777289, 1.032992], [5.325171, 5.87663, 1.65351], [7.455785, 4.373341, 1.914371], [5.31223, 1.237713, 2.527618], [7.480338, 6.89911, 2.870238], [5.293002, 3.849101, 3.362913], [7.410826, 2.355627, 3.564217], [5.387998, 6.390279, 4.264439], [7.415097, 4.694662, 4.601301], [6.136617, 6.047238, 14.582852], [8.371118, 4.351622, 14.24599], [6.132346, 1.232956, 13.545768], [8.276122, 6.8928, 13.344464], [6.201858, 3.842791, 12.851789], [8.29535, 2.350869, 12.509169], [6.177305, 6.368559, 11.895922], [8.308291, 4.86527, 11.635061], [6.156693, 1.811293, 11.014543], [8.297439, 0.264154, 10.746662], [6.174224, 4.346569, 10.142377], [8.295412, 2.818672, 9.844587], [6.172198, 6.901087, 9.240302], [8.312943, 5.353948, 8.972421], [6.161345, 2.299971, 8.351903], [8.292331, 0.796682, 8.091042], [6.174286, 4.814372, 7.477795], [8.267778, 3.322451, 7.135175], [6.193514, 0.272442, 6.6425], [8.33729, 5.932286, 6.441196], [6.098518, 2.81362, 5.740974], [8.333019, 1.118003, 5.404112]]}}, {"cell": "Σ7(21-30) tilt boundary with one Mn", "site": "in place of one Ru, 0.1 Å from site 2, 10 neighbours at 2.55–2.84 Å and the next at 3.59, +3.4 µB", "energy_from_the_grain_eV": -0.356, "dft_version": "0.2.0", "k_mesh": [4, 5, 2], "energy_eV": -516380.99048633536, "stress_GPa": [[-1.9595, -0.039, -0.081], [-0.039, -1.4244, 0.0993], [-0.081, 0.0993, 0.2257]], "total_site_moment_bohr_magnetons": 2.59, "start_made_by": "relaxation in the learned potential PET-OMat", "start_angstrom": {"symbols": ["Ru", "Ru", "Ru", "Ru", "Ru", "Ru", "Ru", "Ru", "Ru", "Ru", "Ru", "Ru", "Ru", "Ru", "Ru", "Ru", "Ru", "Ru", "Ru", "Ru", "Ru", "Ru", "Ru", "Ru", "Ru", "Ru", "Ru", "Ru", "Ru", "Ru", "Ru", "Ru", "Ru", "Ru", "Ru", "Ru", "Ru", "Ru", "Ru", "Ru", "Ru", "Ru", "Mn", "Ru", "Ru", "Ru", "Ru", "Ru", "Ru", "Ru", "Ru", "Ru", "Ru", "Ru", "Ru", "Ru", "Ru", "Ru", "Ru", "Ru", "Ru", "Ru", "Ru", "Ru", "Ru", "Ru", "Ru", "Ru", "Ru", "Ru", "Ru", "Ru", "Ru", "Ru", "Ru", "Ru", "Ru", "Ru", "Ru", "Ru", "Ru", "Ru", "Ru", "Ru", "Ru", "Ru", "Ru", "Ru"], "cell": [[8.5232, 0.0, 0.0], [0.0, 7.153318, 0.0], [1.70464, 0.0, 19.963102]], "positions": [[2.783826, 2.471986, 15.396934], [4.813941, 0.772055, 15.728158], [2.785797, 4.809337, 16.428573], [4.90429, 3.315034, 16.637525], [2.717437, 0.266487, 17.126646], [4.883667, 5.925712, 17.472018], [2.739844, 2.7909, 18.085898], [4.869058, 1.286347, 18.347665], [2.758219, 5.384076, 18.964602], [4.879224, 3.838939, 19.237276], [2.740586, 0.765911, 19.839259], [3.175035, 6.390529, 0.17549], [1.036633, 3.321527, 0.776908], [3.15653, 1.773476, 1.053641], [1.045184, 5.870089, 1.665145], [3.174892, 4.367679, 1.940361], [1.033769, 1.235626, 2.549092], [3.201079, 6.895277, 2.883235], [1.010013, 3.836741, 3.374029], [3.123756, 2.35309, 3.600312], [1.109954, 6.381786, 4.271928], [3.106856, 4.691002, 4.652067], [1.889166, 6.055441, 14.581131], [4.116434, 4.351782, 14.253864], [1.881791, 1.242037, 13.545845], [4.027564, 6.899163, 13.344113], [1.952056, 3.851683, 12.85246], [4.046905, 2.358419, 12.504025], [1.930216, 6.376708, 11.893748], [4.062342, 4.871697, 11.636435], [1.911452, 1.818245, 11.004571], [4.052065, 0.271414, 10.743812], [1.929829, 4.354521, 10.141767], [4.049513, 2.829001, 9.842405], [1.928423, 6.905301, 9.233899], [4.072125, 5.360212, 8.974971], [1.920406, 2.308602, 8.33776], [4.050168, 0.808837, 8.086581], [1.936594, 4.84088, 7.461607], [4.004765, 3.331012, 7.104772], [1.952845, 0.283677, 6.637005], [4.101601, 5.940362, 6.453772], [1.831465, 2.794549, 5.744598], [4.091842, 1.126713, 5.395342], [7.044562, 2.471964, 15.398072], [9.076021, 0.772252, 15.726568], [7.046896, 4.809133, 16.428981], [9.166218, 3.31507, 16.635508], [6.978538, 0.266265, 17.126539], [9.145339, 5.925922, 17.470399], [7.000337, 2.79031, 18.086038], [9.13099, 1.286797, 18.344101], [7.019008, 5.38461, 18.9646], [9.139433, 3.838806, 19.234026], [7.000119, 0.766675, 19.838172], [7.436603, 6.392408, 0.172313], [5.294302, 3.320717, 0.78261], [7.418427, 1.773402, 1.042927], [5.305469, 5.870785, 1.666581], [7.434777, 4.369009, 1.927234], [5.29522, 1.231469, 2.541089], [7.46178, 6.898318, 2.878369], [5.267725, 3.847901, 3.387561], [7.384818, 2.354325, 3.56855], [5.374104, 6.377343, 4.270273], [7.402219, 4.695091, 4.614834], [6.15043, 6.055782, 14.582451], [8.377678, 4.351757, 14.253769], [6.142815, 1.242323, 13.5478], [8.289286, 6.899054, 13.344338], [6.213981, 3.850343, 12.85317], [8.309881, 2.358388, 12.504438], [6.192209, 6.376687, 11.89501], [8.323556, 4.87203, 11.635738], [6.17273, 1.818098, 11.0122], [8.3137, 0.272496, 10.744471], [6.1917, 4.354139, 10.142048], [8.314367, 2.828475, 9.841707], [6.190348, 6.91131, 9.238784], [8.332138, 5.361599, 8.970903], [6.177627, 2.312976, 8.348349], [8.312793, 0.811912, 8.088728], [6.197653, 4.820027, 7.474918], [8.302275, 3.332255, 7.120956], [6.215677, 0.282411, 6.641746], [8.347538, 5.948947, 6.44532], [6.112073, 2.813924, 5.754489], [8.356385, 1.145977, 5.407727]]}, "relaxed_by_dft_angstrom": {"symbols": ["Ru", "Ru", "Ru", "Ru", "Ru", "Ru", "Ru", "Ru", "Ru", "Ru", "Ru", "Ru", "Ru", "Ru", "Ru", "Ru", "Ru", "Ru", "Ru", "Ru", "Ru", "Ru", "Ru", "Ru", "Ru", "Ru", "Ru", "Ru", "Ru", "Ru", "Ru", "Ru", "Ru", "Ru", "Ru", "Ru", "Ru", "Ru", "Ru", "Ru", "Ru", "Ru", "Mn", "Ru", "Ru", "Ru", "Ru", "Ru", "Ru", "Ru", "Ru", "Ru", "Ru", "Ru", "Ru", "Ru", "Ru", "Ru", "Ru", "Ru", "Ru", "Ru", "Ru", "Ru", "Ru", "Ru", "Ru", "Ru", "Ru", "Ru", "Ru", "Ru", "Ru", "Ru", "Ru", "Ru", "Ru", "Ru", "Ru", "Ru", "Ru", "Ru", "Ru", "Ru", "Ru", "Ru", "Ru", "Ru"], "cell": [[8.5232, 0.0, 0.0], [0.0, 7.153318, 0.0], [1.70464, 0.0, 19.963102]], "positions": [[2.79255, 2.474062, 15.392882], [4.822471, 0.77937, 15.729723], [2.79946, 4.814303, 16.429408], [4.916067, 3.321606, 16.629944], [2.730065, 0.270752, 17.124368], [4.897902, 5.934119, 17.46585], [2.755251, 2.798289, 18.079225], [4.885152, 1.295223, 18.338951], [2.776899, 5.39491, 18.960017], [4.895557, 3.847568, 19.228664], [2.758256, 0.776967, 19.834354], [3.195345, 6.401663, 0.168745], [1.05699, 3.33212, 0.765197], [3.175984, 1.786063, 1.046394], [1.063184, 5.879969, 1.657835], [3.198308, 4.383739, 1.918843], [1.064512, 1.245072, 2.538862], [3.215543, 6.90134, 2.868958], [1.033889, 3.850657, 3.348271], [3.170993, 2.365405, 3.584299], [1.122822, 6.398309, 4.275218], [3.140248, 4.728376, 4.622877], [1.878924, 6.051085, 14.586063], [4.111407, 4.354506, 14.252301], [1.869622, 1.236654, 13.548264], [4.01678, 6.895088, 13.350894], [1.941836, 3.843975, 12.857681], [4.034788, 2.353229, 12.51461], [1.917165, 6.371067, 11.903127], [4.046305, 4.867466, 11.644225], [1.894761, 1.814579, 11.012138], [4.036429, 0.264463, 10.749881], [1.913779, 4.34404, 10.147059], [4.033877, 2.817514, 9.846686], [1.911513, 6.893556, 9.237679], [4.056772, 5.356494, 8.987728], [1.897964, 2.299155, 8.365325], [4.028149, 0.80091, 8.089375], [1.922287, 4.840624, 7.489649], [4.00038, 3.320642, 7.132568], [1.921622, 0.267994, 6.639305], [4.089096, 5.921068, 6.458307], [1.767061, 2.756446, 5.714353], [4.066354, 1.114125, 5.394115], [7.052908, 2.475238, 15.394234], [9.084633, 0.779225, 15.728661], [7.061586, 4.815301, 16.42937], [9.177183, 3.320278, 16.629166], [6.992834, 0.27177, 17.123595], [9.159553, 5.933461, 17.465865], [7.015381, 2.797247, 18.079516], [9.147673, 1.295455, 18.337987], [7.038536, 5.395421, 18.959631], [9.155657, 3.845754, 19.225484], [7.01781, 0.777588, 19.832025], [7.45749, 6.402065, 0.165801], [5.316224, 3.32855, 0.772848], [7.438832, 1.783655, 1.039579], [5.326507, 5.882891, 1.657032], [7.453877, 4.380657, 1.912813], [5.324047, 1.238267, 2.524519], [7.478747, 6.906394, 2.873234], [5.295459, 3.862732, 3.375054], [7.413667, 2.363935, 3.56707], [5.382703, 6.397421, 4.271536], [7.434518, 4.700476, 4.590869], [6.139364, 6.050811, 14.588206], [8.374318, 4.352574, 14.251507], [6.133476, 1.235878, 13.551338], [8.279349, 6.892819, 13.35135], [6.202986, 3.843049, 12.85997], [8.296338, 2.352679, 12.511605], [6.179316, 6.368549, 11.903234], [8.309363, 4.866498, 11.641847], [6.1555, 1.812958, 11.022102], [8.299069, 0.265754, 10.754127], [6.173976, 4.345848, 10.15191], [8.295066, 2.816643, 9.848657], [6.173079, 6.904726, 9.248779], [8.3128, 5.352019, 8.982535], [6.152951, 2.291882, 8.356254], [8.300186, 0.798817, 8.098378], [6.171821, 4.812565, 7.492745], [8.260133, 3.319645, 7.151198], [6.184114, 0.26803, 6.660815], [8.339168, 5.910362, 6.45583], [6.097615, 2.827589, 5.746129], [8.268766, 1.095303, 5.421024]]}}, {"cell": "Σ7(21-30) tilt boundary with one Mn", "site": "in place of one Ru, 0.1 Å from site 1, 10 neighbours at 2.41–2.68 Å and the next at 3.56, +2.8 µB", "energy_from_the_grain_eV": -0.28, "dft_version": "0.2.0", "k_mesh": [4, 5, 2], "energy_eV": -516380.91058475856, "stress_GPa": [[-1.6889, -0.0097, -0.2269], [-0.0097, -1.0295, -0.1437], [-0.2269, -0.1437, 0.9954]], "total_site_moment_bohr_magnetons": 1.88, "start_made_by": "relaxation in the learned potential PET-OMat", "start_angstrom": {"symbols": ["Ru", "Ru", "Mn", "Ru", "Ru", "Ru", "Ru", "Ru", "Ru", "Ru", "Ru", "Ru", "Ru", "Ru", "Ru", "Ru", "Ru", "Ru", "Ru", "Ru", "Ru", "Ru", "Ru", "Ru", "Ru", "Ru", "Ru", "Ru", "Ru", "Ru", "Ru", "Ru", "Ru", "Ru", "Ru", "Ru", "Ru", "Ru", "Ru", "Ru", "Ru", "Ru", "Ru", "Ru", "Ru", "Ru", "Ru", "Ru", "Ru", "Ru", "Ru", "Ru", "Ru", "Ru", "Ru", "Ru", "Ru", "Ru", "Ru", "Ru", "Ru", "Ru", "Ru", "Ru", "Ru", "Ru", "Ru", "Ru", "Ru", "Ru", "Ru", "Ru", "Ru", "Ru", "Ru", "Ru", "Ru", "Ru", "Ru", "Ru", "Ru", "Ru", "Ru", "Ru", "Ru", "Ru", "Ru", "Ru"], "cell": [[8.5232, 0.0, 0.0], [0.0, 7.153318, 0.0], [1.70464, 0.0, 19.963102]], "positions": [[2.78181, 2.530669, 15.392076], [4.817267, 0.804065, 15.717268], [2.810981, 4.807175, 16.448299], [4.896304, 3.348326, 16.628849], [2.727931, 0.26201, 17.091571], [4.870946, 5.921856, 17.412128], [2.755814, 2.816894, 18.057907], [4.877616, 1.296334, 18.325855], [2.770937, 5.384416, 18.917507], [4.892237, 3.849725, 19.213425], [2.754844, 0.777707, 19.817285], [3.187454, 6.398815, 0.146237], [1.053027, 3.33155, 0.756744], [3.173941, 1.783892, 1.025065], [1.064528, 5.881023, 1.643164], [3.193832, 4.377885, 1.909293], [1.052158, 1.243018, 2.518569], [3.218896, 6.903713, 2.860415], [1.032543, 3.85322, 3.360375], [3.149935, 2.35731, 3.565921], [1.125756, 6.399043, 4.260712], [3.154792, 4.700063, 4.60027], [1.886908, 6.014354, 14.678626], [4.096202, 4.371029, 14.291319], [1.88166, 1.217157, 13.572231], [4.006967, 6.885246, 13.369736], [1.943601, 3.833616, 12.886513], [4.034409, 2.349162, 12.537892], [1.915018, 6.358436, 11.920591], [4.044413, 4.858278, 11.654303], [1.8943, 1.807927, 11.0391], [4.034849, 0.260815, 10.768884], [1.911649, 4.340914, 10.158648], [4.032568, 2.814758, 9.862249], [1.909874, 6.897525, 9.261133], [4.050487, 5.35153, 8.989007], [1.899543, 2.295076, 8.366469], [4.029406, 0.792618, 8.106068], [1.912647, 4.812886, 7.495948], [4.006344, 3.319002, 7.151608], [1.929664, 0.269948, 6.65335], [4.074091, 5.928642, 6.448118], [1.838507, 2.817624, 5.749264], [4.066906, 1.119696, 5.415025], [7.059556, 2.481517, 15.386677], [9.081102, 0.799326, 15.723736], [7.057069, 4.811852, 16.426164], [9.196656, 3.354839, 16.623803], [6.9845, 0.272914, 17.106748], [9.18331, 5.92358, 17.412692], [7.011944, 2.79892, 18.064811], [9.150186, 1.300576, 18.324658], [7.038076, 5.399226, 18.938124], [9.15588, 3.849198, 19.213718], [7.016794, 0.773264, 19.814543], [7.456326, 6.401193, 0.14876], [5.31386, 3.331102, 0.758106], [7.435498, 1.784473, 1.024716], [5.325388, 5.880501, 1.64493], [7.456531, 4.377808, 1.909011], [5.313849, 1.242553, 2.51909], [7.479842, 6.903581, 2.860994], [5.293958, 3.853704, 3.360362], [7.411883, 2.35752, 3.565563], [5.387158, 6.398671, 4.262489], [7.416779, 4.700087, 4.600421], [6.128366, 6.053667, 14.600762], [8.37251, 4.361151, 14.259345], [6.135392, 1.227875, 13.553227], [8.282134, 6.883588, 13.36714], [6.197264, 3.841231, 12.874702], [8.29635, 2.346339, 12.535941], [6.177327, 6.361893, 11.915746], [8.310665, 4.857041, 11.653937], [6.155956, 1.809781, 11.031768], [8.298109, 0.259003, 10.767267], [6.173303, 4.342523, 10.158122], [8.295436, 2.813577, 9.862102], [6.17121, 6.898136, 9.256491], [8.312029, 5.351492, 8.987182], [6.161149, 2.295607, 8.364312], [8.292061, 0.792233, 8.105348], [6.173802, 4.812881, 7.493459], [8.268234, 3.319021, 7.151011], [6.191213, 0.269982, 6.652277], [8.337421, 5.928364, 6.447662], [6.099855, 2.817361, 5.748271], [8.329408, 1.119252, 5.414428]]}, "relaxed_by_dft_angstrom": {"symbols": ["Ru", "Ru", "Mn", "Ru", "Ru", "Ru", "Ru", "Ru", "Ru", "Ru", "Ru", "Ru", "Ru", "Ru", "Ru", "Ru", "Ru", "Ru", "Ru", "Ru", "Ru", "Ru", "Ru", "Ru", "Ru", "Ru", "Ru", "Ru", "Ru", "Ru", "Ru", "Ru", "Ru", "Ru", "Ru", "Ru", "Ru", "Ru", "Ru", "Ru", "Ru", "Ru", "Ru", "Ru", "Ru", "Ru", "Ru", "Ru", "Ru", "Ru", "Ru", "Ru", "Ru", "Ru", "Ru", "Ru", "Ru", "Ru", "Ru", "Ru", "Ru", "Ru", "Ru", "Ru", "Ru", "Ru", "Ru", "Ru", "Ru", "Ru", "Ru", "Ru", "Ru", "Ru", "Ru", "Ru", "Ru", "Ru", "Ru", "Ru", "Ru", "Ru", "Ru", "Ru", "Ru", "Ru", "Ru", "Ru"], "cell": [[8.5232, 0.0, 0.0], [0.0, 7.153318, 0.0], [1.70464, 0.0, 19.963102]], "positions": [[2.781001, 2.509328, 15.377346], [4.816927, 0.790432, 15.724982], [2.830301, 4.823522, 16.48244], [4.919019, 3.332563, 16.625169], [2.73134, 0.275606, 17.104287], [4.903883, 5.931363, 17.440929], [2.762624, 2.797614, 18.072595], [4.889857, 1.29654, 18.329795], [2.773079, 5.390207, 18.95657], [4.897198, 3.847649, 19.214541], [2.758891, 0.779347, 19.818813], [3.196004, 6.400892, 0.15548], [1.060293, 3.334036, 0.759496], [3.178046, 1.784155, 1.030985], [1.068877, 5.881562, 1.647522], [3.200007, 4.379177, 1.911018], [1.055431, 1.243523, 2.526208], [3.221701, 6.902875, 2.865606], [1.037476, 3.852809, 3.363581], [3.156923, 2.359081, 3.567057], [1.127766, 6.39915, 4.263158], [3.159343, 4.699075, 4.599038], [1.868935, 6.050616, 14.65059], [4.096956, 4.347189, 14.275007], [1.877607, 1.217309, 13.568226], [4.002912, 6.874672, 13.367257], [1.935762, 3.837983, 12.874151], [4.027869, 2.345965, 12.520282], [1.908929, 6.358515, 11.911015], [4.038187, 4.857587, 11.646817], [1.885663, 1.806734, 11.034662], [4.031707, 0.260387, 10.765183], [1.909451, 4.341478, 10.156225], [4.02674, 2.81279, 9.853968], [1.905415, 6.898815, 9.258173], [4.046561, 5.350883, 8.987116], [1.89415, 2.293488, 8.362407], [4.025592, 0.791627, 8.103838], [1.907671, 4.811364, 7.492586], [4.003035, 3.317773, 7.148245], [1.925815, 0.269214, 6.653479], [4.073839, 5.927553, 6.448293], [1.83521, 2.818431, 5.747781], [4.060085, 1.117528, 5.418013], [7.061524, 2.474904, 15.378213], [9.077901, 0.794343, 15.729426], [7.062137, 4.818644, 16.420887], [9.18756, 3.34828, 16.617188], [6.992296, 0.275959, 17.10891], [9.170877, 5.930847, 17.418668], [7.022218, 2.802241, 18.06958], [9.153313, 1.301428, 18.326401], [7.047862, 5.393991, 18.946992], [9.16189, 3.845218, 19.216477], [7.022678, 0.777206, 19.821339], [7.45801, 6.404841, 0.16084], [5.320245, 3.330259, 0.760288], [7.44016, 1.786651, 1.028389], [5.32894, 5.880597, 1.650434], [7.460969, 4.380015, 1.910961], [5.31761, 1.243454, 2.5201], [7.482922, 6.901973, 2.864142], [5.298695, 3.855254, 3.362959], [7.414319, 2.358446, 3.566622], [5.388785, 6.401442, 4.264073], [7.4218, 4.698734, 4.598218], [6.12873, 6.050997, 14.592134], [8.369725, 4.364789, 14.249166], [6.118467, 1.230895, 13.551888], [8.272338, 6.887603, 13.36016], [6.188832, 3.844261, 12.868335], [8.290871, 2.348741, 12.534441], [6.171853, 6.363193, 11.907969], [8.303077, 4.859766, 11.646379], [6.149304, 1.809175, 11.027173], [8.29364, 0.258922, 10.76244], [6.170275, 4.342779, 10.154045], [8.289353, 2.812982, 9.855709], [6.166175, 6.898057, 9.253638], [8.308462, 5.352315, 8.984128], [6.156579, 2.295716, 8.360813], [8.287539, 0.792004, 8.10293], [6.168771, 4.811532, 7.49319], [8.265208, 3.319449, 7.149872], [6.186512, 0.271908, 6.65116], [8.333634, 5.928131, 6.447798], [6.097304, 2.819286, 5.74727], [8.325468, 1.117716, 5.413953]]}}, {"cell": "Σ7(21-30) tilt boundary with one Mn", "site": "in place of one Ru, 0.0 Å from site 7, 12 neighbours at 2.60–2.76 Å and the next at 3.70, +3.2 µB", "energy_from_the_grain_eV": -0.11, "dft_version": "0.2.0", "k_mesh": [4, 5, 2], "energy_eV": -516380.744452489, "stress_GPa": [[-1.8443, 0.0436, -0.1271], [0.0436, -1.2026, -0.0328], [-0.1271, -0.0328, 0.4312]], "total_site_moment_bohr_magnetons": 1.96, "start_made_by": "relaxation in the learned potential PET-OMat", "start_angstrom": {"symbols": ["Ru", "Ru", "Ru", "Ru", "Ru", "Ru", "Ru", "Ru", "Ru", "Ru", "Ru", "Ru", "Ru", "Ru", "Ru", "Ru", "Ru", "Ru", "Ru", "Ru", "Ru", "Ru", "Ru", "Ru", "Ru", "Ru", "Ru", "Ru", "Ru", "Ru", "Ru", "Ru", "Ru", "Ru", "Ru", "Ru", "Ru", "Mn", "Ru", "Ru", "Ru", "Ru", "Ru", "Ru", "Ru", "Ru", "Ru", "Ru", "Ru", "Ru", "Ru", "Ru", "Ru", "Ru", "Ru", "Ru", "Ru", "Ru", "Ru", "Ru", "Ru", "Ru", "Ru", "Ru", "Ru", "Ru", "Ru", "Ru", "Ru", "Ru", "Ru", "Ru", "Ru", "Ru", "Ru", "Ru", "Ru", "Ru", "Ru", "Ru", "Ru", "Ru", "Ru", "Ru", "Ru", "Ru", "Ru", "Ru"], "cell": [[8.5232, 0.0, 0.0], [0.0, 7.153318, 0.0], [1.70464, 0.0, 19.963102]], "positions": [[2.790798, 2.472501, 15.390967], [4.820093, 0.776019, 15.725708], [2.797402, 4.813651, 16.425935], [4.914395, 3.319652, 16.63018], [2.728308, 0.269855, 17.124074], [4.896391, 5.930592, 17.467348], [2.752571, 2.795999, 18.079007], [4.883386, 1.292888, 18.340746], [2.77299, 5.390736, 18.9617], [4.894326, 3.844587, 19.230385], [2.755644, 0.773217, 19.834004], [3.191487, 6.398016, 0.171029], [1.053947, 3.327894, 0.774157], [3.174223, 1.780252, 1.042488], [1.063784, 5.880034, 1.663582], [3.195221, 4.375065, 1.926056], [1.052675, 1.240337, 2.537734], [3.220178, 6.903892, 2.877699], [1.036967, 3.852793, 3.375076], [3.153673, 2.353909, 3.578036], [1.132136, 6.394934, 4.274624], [3.157355, 4.700249, 4.622347], [1.877146, 6.047476, 14.580847], [4.108191, 4.350903, 14.24703], [1.871271, 1.234018, 13.546833], [4.015064, 6.895949, 13.33877], [1.938955, 3.843017, 12.851961], [4.033489, 2.350351, 12.507939], [1.916285, 6.369778, 11.892298], [4.045964, 4.862233, 11.63486], [1.894948, 1.810298, 11.010748], [4.034616, 0.271365, 10.727471], [1.914219, 4.345722, 10.143474], [4.031994, 2.803639, 9.835683], [1.927637, 6.911722, 9.232662], [4.050186, 5.363287, 8.973444], [1.918505, 2.283468, 8.353976], [4.032128, 0.802885, 8.103214], [1.918513, 4.817004, 7.483566], [4.0074, 3.306178, 7.138021], [1.947243, 0.280461, 6.669345], [4.062254, 5.967377, 6.471763], [1.837896, 2.816149, 5.751155], [4.060311, 1.137939, 5.453277], [7.052519, 2.472285, 15.390731], [9.082374, 0.776386, 15.726128], [7.058651, 4.813667, 16.426079], [9.176057, 3.320151, 16.630174], [6.98967, 0.269799, 17.12353], [9.157856, 5.930772, 17.467608], [7.013959, 2.795898, 18.078695], [9.144807, 1.293131, 18.340238], [7.034557, 5.390969, 18.961987], [9.155849, 3.84436, 19.23023], [7.017686, 0.773548, 19.834358], [7.453002, 6.39882, 0.170316], [5.314469, 3.327999, 0.773842], [7.436175, 1.7809, 1.041637], [5.326282, 5.879741, 1.663898], [7.456995, 4.376317, 1.92462], [5.314949, 1.240658, 2.536035], [7.479219, 6.902228, 2.884471], [5.293508, 3.853596, 3.374106], [7.411967, 2.359156, 3.574589], [5.377678, 6.400246, 4.285311], [7.415771, 4.702372, 4.611353], [6.136654, 6.047396, 14.580972], [8.369313, 4.351601, 14.247112], [6.132488, 1.234314, 13.54617], [8.27575, 6.894047, 13.343415], [6.200644, 3.842766, 12.850669], [8.295087, 2.350878, 12.509216], [6.174207, 6.36967, 11.891061], [8.307302, 4.866067, 11.633403], [6.154049, 1.810632, 11.010069], [8.295405, 0.264326, 10.742332], [6.170249, 4.34627, 10.142069], [8.293863, 2.818341, 9.842184], [6.150739, 6.912654, 9.22786], [8.312167, 5.35633, 8.974224], [6.136868, 2.281636, 8.348639], [8.289658, 0.799151, 8.097117], [6.17087, 4.81848, 7.481208], [8.268347, 3.320644, 7.147571], [6.183382, 0.281284, 6.655998], [8.338855, 5.936371, 6.449988], [6.106258, 2.818027, 5.750031], [8.340592, 1.121186, 5.413188]]}, "relaxed_by_dft_angstrom": {"symbols": ["Ru", "Ru", "Ru", "Ru", "Ru", "Ru", "Ru", "Ru", "Ru", "Ru", "Ru", "Ru", "Ru", "Ru", "Ru", "Ru", "Ru", "Ru", "Ru", "Ru", "Ru", "Ru", "Ru", "Ru", "Ru", "Ru", "Ru", "Ru", "Ru", "Ru", "Ru", "Ru", "Ru", "Ru", "Ru", "Ru", "Ru", "Mn", "Ru", "Ru", "Ru", "Ru", "Ru", "Ru", "Ru", "Ru", "Ru", "Ru", "Ru", "Ru", "Ru", "Ru", "Ru", "Ru", "Ru", "Ru", "Ru", "Ru", "Ru", "Ru", "Ru", "Ru", "Ru", "Ru", "Ru", "Ru", "Ru", "Ru", "Ru", "Ru", "Ru", "Ru", "Ru", "Ru", "Ru", "Ru", "Ru", "Ru", "Ru", "Ru", "Ru", "Ru", "Ru", "Ru", "Ru", "Ru", "Ru", "Ru"], "cell": [[8.5232, 0.0, 0.0], [0.0, 7.153318, 0.0], [1.70464, 0.0, 19.963102]], "positions": [[2.790444, 2.469554, 15.393102], [4.818651, 0.772351, 15.727356], [2.796566, 4.810141, 16.427536], [4.913424, 3.316082, 16.629759], [2.728, 0.265801, 17.124901], [4.895517, 5.927404, 17.465396], [2.752297, 2.791779, 18.079425], [4.8836, 1.289217, 18.338928], [2.774866, 5.387034, 18.960666], [4.893269, 3.840508, 19.229151], [2.754334, 0.769431, 19.830604], [3.191916, 6.393883, 0.167697], [1.053178, 3.323507, 0.772357], [3.172373, 1.775976, 1.038153], [1.064026, 5.874868, 1.660548], [3.196525, 4.369625, 1.922479], [1.051131, 1.235258, 2.535147], [3.217796, 6.896092, 2.869801], [1.039789, 3.850784, 3.372255], [3.15029, 2.349355, 3.571699], [1.133515, 6.388659, 4.268762], [3.167404, 4.692618, 4.610577], [1.879553, 6.049311, 14.583428], [4.108331, 4.35058, 14.249378], [1.865657, 1.238025, 13.548388], [4.016555, 6.896438, 13.342775], [1.938726, 3.84534, 12.854904], [4.031953, 2.352331, 12.509398], [1.914196, 6.372107, 11.900859], [4.045182, 4.86588, 11.633995], [1.894754, 1.812482, 11.012226], [4.034534, 0.265425, 10.749335], [1.910846, 4.351509, 10.149916], [4.030183, 2.82775, 9.848304], [1.89838, 6.906227, 9.24431], [4.053454, 5.348001, 8.979538], [1.885097, 2.308316, 8.352607], [4.044926, 0.818841, 8.135141], [1.913026, 4.822394, 7.487843], [4.01145, 3.335279, 7.119358], [1.938503, 0.2883, 6.664379], [4.053993, 5.965705, 6.464569], [1.832793, 2.82525, 5.752726], [4.05203, 1.147502, 5.441609], [7.049982, 2.469858, 15.394989], [9.082951, 0.773648, 15.729681], [7.059878, 4.810673, 16.427839], [9.1749, 3.315467, 16.629933], [6.989423, 0.266354, 17.121479], [9.156732, 5.927475, 17.467752], [7.013315, 2.792501, 18.079814], [9.144178, 1.289194, 18.338244], [7.035999, 5.387577, 18.961823], [9.154868, 3.839905, 19.229087], [7.01673, 0.770206, 19.832605], [7.45365, 6.394548, 0.16856], [5.315355, 3.323985, 0.772066], [7.435714, 1.775448, 1.03886], [5.325872, 5.874025, 1.663402], [7.45808, 4.372306, 1.922251], [5.31506, 1.233034, 2.527741], [7.477599, 6.896239, 2.87861], [5.295761, 3.848999, 3.372008], [7.405996, 2.35372, 3.56908], [5.375327, 6.398696, 4.282729], [7.42146, 4.695412, 4.60431], [6.136248, 6.047903, 14.584652], [8.3687, 4.34927, 14.247866], [6.132793, 1.237341, 13.548138], [8.276333, 6.893776, 13.352275], [6.199749, 3.844791, 12.852403], [8.294235, 2.352835, 12.504937], [6.17641, 6.370804, 11.899105], [8.306456, 4.870393, 11.639729], [6.153132, 1.811976, 11.012449], [8.295188, 0.26813, 10.751031], [6.174412, 4.350193, 10.147781], [8.291268, 2.820967, 9.850899], [6.174803, 6.90882, 9.237323], [8.311866, 5.35717, 8.971977], [6.168354, 2.302081, 8.352083], [8.297257, 0.803078, 8.095739], [6.173255, 4.826436, 7.476679], [8.267579, 3.330739, 7.140854], [6.203486, 0.2825, 6.637852], [8.337762, 5.93959, 6.445145], [6.108513, 2.82126, 5.753612], [8.349248, 1.121123, 5.398972]]}}, {"cell": "clean (11-22) twin boundary", "k_mesh": [5, 5, 2], "energy_eV": -471251.61963105586, "stress_GPa": [[1.8758, 0.0, -0.0], [0.0, 1.0378, 0.0626], [-0.0, 0.0626, -0.0302]], "total_site_moment_bohr_magnetons": 0.0, "start_made_by": "relaxation in the learned potential PET-OMat", "start_angstrom": {"symbols": ["Ru", "Ru", "Ru", "Ru", "Ru", "Ru", "Ru", "Ru", "Ru", "Ru", "Ru", "Ru", "Ru", "Ru", "Ru", "Ru", "Ru", "Ru", "Ru", "Ru", "Ru", "Ru", "Ru", "Ru", "Ru", "Ru", "Ru", "Ru", "Ru", "Ru", "Ru", "Ru", "Ru", "Ru", "Ru", "Ru", "Ru", "Ru", "Ru", "Ru", "Ru", "Ru", "Ru", "Ru", "Ru", "Ru", "Ru", "Ru", "Ru", "Ru", "Ru", "Ru", "Ru", "Ru", "Ru", "Ru", "Ru", "Ru", "Ru", "Ru", "Ru", "Ru", "Ru", "Ru", "Ru", "Ru", "Ru", "Ru", "Ru", "Ru", "Ru", "Ru", "Ru", "Ru", "Ru", "Ru", "Ru", "Ru", "Ru", "Ru"], "cell": [[4.682946, 5.046903, -0.0], [-4.682946, 5.046903, -0.0], [0.0, -1.429956, 23.09771]], "positions": [[1.936356, 5.600171, 18.012226], [-1.932537, 3.076719, 18.012226], [-0.398132, -0.16113, 19.093845], [0.40195, 2.362321, 19.093845], [1.94678, 4.169196, 20.263036], [-1.942961, 1.645745, 20.263036], [-0.384989, 3.447389, 21.38852], [0.388808, 0.923937, 21.38852], [-2.73082, 2.715819, 22.542495], [2.734638, 5.239271, 22.542495], [-0.389347, 8.474634, 0.574299], [0.393165, 5.951182, 0.574299], [1.956483, 2.696162, 1.728274], [-1.952665, 5.219613, 1.728274], [-0.394693, 7.021257, 2.853759], [-4.284434, 4.497806, 2.853759], [-2.739604, 6.30468, 4.02295], [2.743423, 3.781229, 4.02295], [-0.405117, 5.590282, 5.104569], [0.408935, 8.113734, 5.104569], [-0.401537, 6.307587, 16.762403], [0.405355, 3.784136, 16.762403], [1.936608, 5.595296, 15.511534], [2.750156, 3.071845, 15.511534], [-0.398147, 4.881123, 14.43096], [0.401965, 2.357672, 14.43096], [1.9464, 4.161735, 13.259635], [-1.942581, 1.638284, 13.259635], [-0.386938, 3.440941, 12.138965], [0.390757, 5.964393, 12.138965], [1.954535, 2.702609, 10.977829], [2.73223, 5.22606, 10.977829], [-0.395073, 1.981815, 9.85716], [0.398891, 4.505266, 9.85716], [1.943326, 6.30933, 8.685835], [2.743438, 3.785878, 8.685835], [-0.404865, 5.595157, 7.605261], [0.408683, 3.071705, 7.605261], [1.939936, 4.882866, 6.354392], [-1.936118, 7.406317, 6.354392], [-2.74659, 5.600171, 18.012226], [2.750408, 3.076719, 18.012226], [-0.398132, 4.885773, 19.093845], [0.40195, 7.409224, 19.093845], [-2.736166, 4.169196, 20.263036], [-1.942961, 6.692647, 20.263036], [4.297956, 3.447389, 21.38852], [0.388808, 5.97084, 21.38852], [1.952126, 2.715819, 22.542495], [-1.948308, 5.239271, 22.542495], [-0.389347, 3.427731, 0.574299], [0.393165, 0.904279, 0.574299], [1.956483, 7.743064, 1.728274], [2.730281, 5.219613, 1.728274], [-0.394693, 1.974354, 2.853759], [0.398511, 4.497806, 2.853759], [1.943341, 6.30468, 4.02295], [-1.939523, 3.781229, 4.02295], [-0.405117, 0.54338, 5.104569], [0.408935, 3.066831, 5.104569], [-0.401537, 1.260684, 16.762403], [-4.277591, 3.784136, 16.762403], [-2.746338, 5.595296, 15.511534], [-1.93279, 3.071845, 15.511534], [-0.398147, -0.16578, 14.43096], [0.401965, 7.404574, 14.43096], [-2.736546, 4.161735, 13.259635], [-1.942581, 6.685187, 13.259635], [-0.386938, 8.487844, 12.138965], [0.390757, 0.91749, 12.138965], [-2.728411, 2.702609, 10.977829], [-1.950716, 5.22606, 10.977829], [-0.395073, 7.028718, 9.85716], [-4.284054, 4.505266, 9.85716], [-2.73962, 6.30933, 8.685835], [-1.939508, 3.785878, 8.685835], [-0.404865, 0.548254, 7.605261], [0.408683, 8.118608, 7.605261], [-2.743009, 4.882866, 6.354392], [-1.936118, 2.359414, 6.354392]]}, "relaxed_by_dft_angstrom": {"symbols": ["Ru", "Ru", "Ru", "Ru", "Ru", "Ru", "Ru", "Ru", "Ru", "Ru", "Ru", "Ru", "Ru", "Ru", "Ru", "Ru", "Ru", "Ru", "Ru", "Ru", "Ru", "Ru", "Ru", "Ru", "Ru", "Ru", "Ru", "Ru", "Ru", "Ru", "Ru", "Ru", "Ru", "Ru", "Ru", "Ru", "Ru", "Ru", "Ru", "Ru", "Ru", "Ru", "Ru", "Ru", "Ru", "Ru", "Ru", "Ru", "Ru", "Ru", "Ru", "Ru", "Ru", "Ru", "Ru", "Ru", "Ru", "Ru", "Ru", "Ru", "Ru", "Ru", "Ru", "Ru", "Ru", "Ru", "Ru", "Ru", "Ru", "Ru", "Ru", "Ru", "Ru", "Ru", "Ru", "Ru", "Ru", "Ru", "Ru", "Ru"], "cell": [[4.682946, 5.046903, 0.0], [-4.682946, 5.046903, 0.0], [0.0, -1.429956, 23.09771]], "positions": [[1.939258, 5.599033, 18.01309], [-1.93544, 3.075581, 18.01309], [-0.406529, -0.155664, 19.085657], [0.410347, 2.367787, 19.085657], [1.948109, 4.169616, 20.267463], [-1.94429, 1.646165, 20.267463], [-0.388038, 3.449269, 21.385978], [0.391856, 0.925818, 21.385978], [-2.73107, 2.711311, 22.546359], [2.734889, 5.234763, 22.546359], [-0.389597, 8.479142, 0.570435], [0.393416, 5.95569, 0.570435], [1.953435, 2.694281, 1.730817], [-1.949617, 5.217732, 1.730817], [-0.393364, 7.020837, 2.849332], [-4.285763, 4.497385, 2.849332], [-2.748002, 6.299214, 4.031138], [2.75182, 3.775763, 4.031138], [-0.402215, 5.59142, 5.103704], [0.406033, 8.114872, 5.103704], [-0.407131, 6.328487, 16.761617], [0.41095, 3.805036, 16.761617], [1.941139, 5.592477, 15.512982], [2.745625, 3.069026, 15.512982], [-0.407214, 4.881771, 14.439165], [0.411032, 2.35832, 14.439165], [1.949992, 4.158378, 13.253565], [-1.946174, 1.634926, 13.253565], [-0.389799, 3.446224, 12.144681], [0.393618, 5.969675, 12.144681], [1.951674, 2.697327, 10.972114], [2.735091, 5.220778, 10.972114], [-0.391481, 1.985172, 9.86323], [0.395299, 4.508624, 9.86323], [1.934259, 6.308682, 8.67763], [2.752505, 3.78523, 8.67763], [-0.400334, 5.597976, 7.603812], [0.404152, 3.074524, 7.603812], [1.934342, 4.861966, 6.355178], [-1.930523, 7.385417, 6.355178], [-2.743688, 5.599033, 18.01309], [2.747506, 3.075581, 18.01309], [-0.406529, 4.891239, 19.085657], [0.410347, 7.41469, 19.085657], [-2.734837, 4.169616, 20.267463], [-1.94429, 6.693068, 20.267463], [4.294908, 3.449269, 21.385978], [0.391856, 5.972721, 21.385978], [1.951876, 2.711311, 22.546359], [-1.948057, 5.234763, 22.546359], [-0.389597, 3.432239, 0.570435], [0.393416, 0.908787, 0.570435], [1.953435, 7.741184, 1.730817], [2.733329, 5.217732, 1.730817], [-0.393364, 1.973934, 2.849332], [0.397183, 4.497385, 2.849332], [1.934944, 6.299214, 4.031138], [-1.931126, 3.775763, 4.031138], [-0.402215, 0.544517, 5.103704], [0.406033, 3.067969, 5.103704], [-0.407131, 1.281584, 16.761617], [-4.271996, 3.805036, 16.761617], [-2.741807, 5.592477, 15.512982], [-1.937321, 3.069026, 15.512982], [-0.407214, -0.165132, 14.439165], [0.411032, 7.405223, 14.439165], [-2.732954, 4.158378, 13.253565], [-1.946174, 6.681829, 13.253565], [-0.389799, 8.493127, 12.144681], [0.393618, 0.922772, 12.144681], [-2.731272, 2.697327, 10.972114], [-1.947855, 5.220778, 10.972114], [-0.391481, 7.032075, 9.86323], [-4.287647, 4.508624, 9.86323], [-2.748687, 6.308682, 8.67763], [-1.930441, 3.78523, 8.67763], [-0.400334, 0.551073, 7.603812], [0.404152, 8.121427, 7.603812], [-2.748604, 4.861966, 6.355178], [-1.930523, 2.338514, 6.355178]]}}, {"cell": "(11-22) twin boundary with one Mn", "site": "in place of one Ru, 0.0 Å from site 1, with like sites only 2.50 Å apart, 11 neighbours at 2.50–2.77 Å and the next at 3.63, +3.2 µB", "energy_from_the_grain_eV": -0.103, "dft_version": "0.2.0", "k_mesh": [5, 5, 2], "energy_eV": -469265.0058942703, "stress_GPa": [[2.0154, -0.0545, -0.0224], [-0.0545, 1.0939, 0.1172], [-0.0224, 0.1172, 0.1474]], "total_site_moment_bohr_magnetons": 1.92, "start_made_by": "relaxation in the learned potential PET-OMat", "start_angstrom": {"symbols": ["Ru", "Ru", "Ru", "Ru", "Ru", "Ru", "Ru", "Ru", "Ru", "Ru", "Ru", "Ru", "Ru", "Ru", "Ru", "Ru", "Ru", "Ru", "Ru", "Ru", "Ru", "Ru", "Ru", "Ru", "Ru", "Ru", "Ru", "Ru", "Ru", "Ru", "Ru", "Ru", "Ru", "Ru", "Ru", "Ru", "Ru", "Ru", "Ru", "Ru", "Ru", "Ru", "Ru", "Ru", "Ru", "Ru", "Ru", "Ru", "Ru", "Ru", "Ru", "Ru", "Ru", "Ru", "Ru", "Ru", "Ru", "Ru", "Ru", "Ru", "Ru", "Ru", "Ru", "Ru", "Ru", "Ru", "Ru", "Ru", "Ru", "Ru", "Ru", "Ru", "Ru", "Ru", "Ru", "Ru", "Mn", "Ru", "Ru", "Ru"], "cell": [[4.682946, 5.046903, 0.0], [-4.682946, 5.046903, 0.0], [0.0, -1.429956, 23.09771]], "positions": [[1.942305, 5.600731, 18.016659], [-1.93101, 3.077542, 18.016111], [-0.402624, -0.153239, 19.091815], [0.414291, 2.369428, 19.090422], [1.952679, 4.171274, 20.273967], [-1.93998, 1.648155, 20.273907], [-0.383309, 3.451057, 21.394059], [0.396423, 0.927808, 21.394766], [-2.725116, 2.713159, 22.556296], [2.740015, 5.236189, 22.555708], [-0.383609, 8.481175, 0.582072], [0.398639, 5.956725, 0.580598], [1.961306, 2.695693, 1.743761], [-1.943973, 5.21923, 1.743508], [-0.386558, 7.022153, 2.861926], [-4.281523, 4.499728, 2.867603], [-2.741358, 6.299023, 4.045957], [2.763812, 3.78259, 4.047848], [-0.394186, 5.592763, 5.112146], [0.41423, 8.118032, 5.113886], [-0.404541, 6.330225, 16.763549], [0.413918, 3.806057, 16.762861], [1.942811, 5.594774, 15.513006], [2.747873, 3.071531, 15.513872], [-0.405398, 4.88372, 14.435942], [0.412426, 2.359688, 14.437995], [1.951381, 4.161391, 13.25053], [-1.945171, 1.637701, 13.251466], [-0.388381, 3.448881, 12.139793], [0.393578, 5.972103, 12.139567], [1.955894, 2.700109, 10.967861], [2.73592, 5.226173, 10.9646], [-0.396439, 1.979967, 9.852623], [0.398192, 4.506295, 9.856728], [1.952072, 6.310016, 8.670375], [2.765959, 3.799367, 8.668524], [-0.396979, 5.595708, 7.606344], [0.396241, 3.042813, 7.6019], [1.946406, 4.859254, 6.365934], [-1.925476, 7.383495, 6.366954], [-2.740493, 5.600795, 18.016776], [2.751881, 3.077834, 18.016425], [-0.402542, 4.893632, 19.091595], [0.414257, 7.41655, 19.090198], [-2.73018, 4.171233, 20.27394], [-1.939907, 6.695061, 20.27384], [4.29967, 3.450891, 21.394475], [0.39668, 5.974501, 21.394273], [1.957719, 2.713078, 22.556495], [-1.942296, 5.236945, 22.555636], [-0.383416, 3.431965, 0.583462], [0.399819, 0.910547, 0.581863], [1.95772, 7.743593, 1.74303], [2.740651, 5.220843, 1.744685], [-0.387367, 1.973235, 2.86463], [0.405847, 4.498155, 2.860333], [1.94517, 6.300263, 4.047155], [-1.924906, 3.776544, 4.037242], [-0.393386, 0.546311, 5.169509], [0.409327, 3.067114, 5.115797], [-0.404625, 1.283088, 16.763266], [-4.269039, 3.806184, 16.763329], [-2.739663, 5.594849, 15.513347], [-1.935371, 3.071435, 15.513109], [-0.405646, -0.162531, 14.436645], [0.412352, 7.406677, 14.438463], [-2.732671, 4.161119, 13.250434], [-1.944732, 6.684499, 13.25031], [-0.38928, 8.496109, 12.140172], [0.395025, 0.92575, 12.140491], [-2.733191, 2.701096, 10.967331], [-1.946191, 5.224325, 10.969702], [-0.388892, 7.038553, 9.853539], [-4.29922, 4.521689, 9.839175], [-2.753579, 6.30454, 8.673921], [-1.929931, 3.787788, 8.675295], [-0.400577, 0.556056, 7.61927], [0.398693, 8.14757, 7.60542], [-2.754858, 4.869575, 6.370819], [-1.916692, 2.328199, 6.374718]]}, "relaxed_by_dft_angstrom": {"symbols": ["Ru", "Ru", "Ru", "Ru", "Ru", "Ru", "Ru", "Ru", "Ru", "Ru", "Ru", "Ru", "Ru", "Ru", "Ru", "Ru", "Ru", "Ru", "Ru", "Ru", "Ru", "Ru", "Ru", "Ru", "Ru", "Ru", "Ru", "Ru", "Ru", "Ru", "Ru", "Ru", "Ru", "Ru", "Ru", "Ru", "Ru", "Ru", "Ru", "Ru", "Ru", "Ru", "Ru", "Ru", "Ru", "Ru", "Ru", "Ru", "Ru", "Ru", "Ru", "Ru", "Ru", "Ru", "Ru", "Ru", "Ru", "Ru", "Ru", "Ru", "Ru", "Ru", "Ru", "Ru", "Ru", "Ru", "Ru", "Ru", "Ru", "Ru", "Ru", "Ru", "Ru", "Ru", "Ru", "Ru", "Mn", "Ru", "Ru", "Ru"], "cell": [[4.682946, 5.046903, 0.0], [-4.682946, 5.046903, 0.0], [0.0, -1.429956, 23.09771]], "positions": [[1.943344, 5.600546, 18.015975], [-1.931837, 3.077714, 18.017938], [-0.403288, -0.153787, 19.090947], [0.414781, 2.369856, 19.090927], [1.952794, 4.17088, 20.272995], [-1.942489, 1.64753, 20.272151], [-0.384722, 3.451707, 21.390289], [0.394954, 0.927724, 21.39196], [-2.727779, 2.714113, 22.553037], [2.737592, 5.236805, 22.552603], [-0.385402, 8.481094, 0.5754], [0.395615, 5.957891, 0.577054], [1.956349, 2.696872, 1.736702], [-1.945844, 5.22112, 1.737414], [-0.390667, 7.02375, 2.856127], [-4.282511, 4.499031, 2.857657], [-2.742287, 6.304335, 4.039145], [2.754972, 3.778958, 4.034359], [-0.397149, 5.591588, 5.10962], [0.40757, 8.119856, 5.116445], [-0.402778, 6.329844, 16.766416], [0.413217, 3.805799, 16.766069], [1.945494, 5.592051, 15.516846], [2.749824, 3.069411, 15.516759], [-0.403429, 4.880342, 14.443342], [0.414555, 2.359464, 14.442832], [1.953956, 4.158394, 13.256389], [-1.942508, 1.632486, 13.258916], [-0.383193, 3.447286, 12.137625], [0.395713, 5.969093, 12.145198], [1.957254, 2.696927, 10.977531], [2.740263, 5.230244, 10.969737], [-0.397091, 1.992227, 9.877861], [0.403483, 4.507949, 9.864444], [1.944406, 6.314502, 8.687233], [2.758782, 3.772168, 8.684522], [-0.392901, 5.5904, 7.601425], [0.399122, 3.070116, 7.599427], [1.947022, 4.863686, 6.348451], [-1.923443, 7.389333, 6.370421], [-2.739965, 5.600142, 18.0162], [2.750955, 3.077579, 18.016801], [-0.403315, 4.892396, 19.092084], [0.413939, 7.415787, 19.090243], [-2.731123, 4.171557, 20.273293], [-1.942306, 6.694352, 20.272306], [4.298227, 3.450981, 21.391367], [0.39588, 5.974599, 21.392142], [1.954541, 2.713396, 22.552893], [-1.944478, 5.236638, 22.551346], [-0.386843, 3.432085, 0.576097], [0.395637, 0.911449, 0.578093], [1.954828, 7.748484, 1.738994], [2.736561, 5.219199, 1.738252], [-0.388568, 1.974497, 2.859687], [0.400566, 4.500437, 2.855687], [1.934808, 6.302722, 4.042643], [-1.929006, 3.777757, 4.030686], [-0.402859, 0.543979, 5.111271], [0.404452, 3.072167, 5.114939], [-0.402423, 1.282578, 16.76714], [-4.268974, 3.805051, 16.76738], [-2.738271, 5.593282, 15.516096], [-1.933193, 3.070652, 15.515903], [-0.404051, -0.160611, 14.44037], [0.41497, 7.405949, 14.445263], [-2.728959, 4.158682, 13.257797], [-1.942108, 6.685785, 13.252653], [-0.387151, 8.491153, 12.15058], [0.399376, 0.91859, 12.151561], [-2.726885, 2.694967, 10.97822], [-1.944422, 5.221454, 10.979431], [-0.390122, 7.036414, 9.853515], [-4.294222, 4.507912, 9.858135], [-2.723223, 6.314727, 8.6918], [-1.929844, 3.795664, 8.675356], [-0.386591, 0.565553, 7.612757], [0.414388, 8.117019, 7.618264], [-2.758857, 4.876192, 6.35656], [-1.926213, 2.343633, 6.359563]]}}, {"cell": "(11-22) twin boundary with one Mn", "site": "in place of one Ru, 0.0 Å from site 4, with like sites only 2.63 Å apart, 12 neighbours at 2.63–2.75 Å and the next at 3.72, +3.2 µB", "energy_from_the_grain_eV": -0.064, "dft_version": "0.2.0", "k_mesh": [5, 5, 2], "energy_eV": -469264.96691021154, "stress_GPa": [[2.0337, 0.0081, -0.0027], [0.0081, 1.1174, 0.1138], [-0.0027, 0.1138, 0.1303]], "total_site_moment_bohr_magnetons": 1.87, "start_made_by": "relaxation in the learned potential PET-OMat", "start_angstrom": {"symbols": ["Ru", "Ru", "Ru", "Ru", "Ru", "Ru", "Ru", "Ru", "Ru", "Ru", "Ru", "Ru", "Ru", "Ru", "Ru", "Ru", "Ru", "Ru", "Ru", "Ru", "Ru", "Ru", "Ru", "Ru", "Ru", "Ru", "Ru", "Ru", "Ru", "Ru", "Ru", "Ru", "Ru", "Ru", "Ru", "Ru", "Ru", "Ru", "Ru", "Ru", "Ru", "Ru", "Ru", "Ru", "Ru", "Ru", "Ru", "Ru", "Ru", "Ru", "Ru", "Ru", "Ru", "Ru", "Ru", "Ru", "Ru", "Ru", "Ru", "Ru", "Ru", "Ru", "Ru", "Ru", "Ru", "Ru", "Ru", "Ru", "Ru", "Ru", "Ru", "Ru", "Ru", "Mn", "Ru", "Ru", "Ru", "Ru", "Ru", "Ru"], "cell": [[4.682946, 5.046903, 0.0], [-4.682946, 5.046903, 0.0], [0.0, -1.429956, 23.09771]], "positions": [[1.942642, 5.600446, 18.014253], [-1.930487, 3.077353, 18.013447], [-0.402686, -0.153471, 19.088818], [0.414291, 2.369238, 19.087548], [1.952035, 4.17123, 20.271034], [-1.940518, 1.647893, 20.270923], [-0.384344, 3.450886, 21.391438], [0.395392, 0.927535, 21.391393], [-2.727101, 2.713023, 22.553084], [2.738285, 5.236378, 22.552989], [-0.38573, 8.48078, 0.579209], [0.396963, 5.957077, 0.578583], [1.95737, 2.69579, 1.740497], [-1.94638, 5.219283, 1.740279], [-0.389497, 7.02149, 2.860897], [-4.283017, 4.49812, 2.863096], [-2.744448, 6.300582, 4.04195], [2.755144, 3.776984, 4.04413], [-0.396405, 5.593207, 5.116271], [0.409653, 8.11599, 5.121779], [-0.403225, 6.330064, 16.761456], [0.415409, 3.805906, 16.760365], [1.945018, 5.595556, 15.510561], [2.750649, 3.072257, 15.510485], [-0.401954, 4.883806, 14.434748], [0.415178, 2.358632, 14.433542], [1.953482, 4.161759, 13.25006], [-1.944821, 1.637135, 13.249867], [-0.388308, 3.449176, 12.141604], [0.396706, 5.976378, 12.137579], [1.954288, 2.699632, 10.972831], [2.75063, 5.21768, 10.965156], [-0.381387, 1.971004, 9.864563], [0.399047, 4.511051, 9.867839], [1.940783, 6.309341, 8.686621], [2.765123, 3.791407, 8.694338], [-0.398385, 5.603213, 7.615687], [0.4086, 3.073079, 7.620088], [1.936174, 4.862288, 6.365827], [-1.929538, 7.385911, 6.363808], [-2.739941, 5.600637, 18.014411], [2.752167, 3.077489, 18.013308], [-0.402501, 4.893505, 19.089091], [0.414276, 7.416242, 19.087609], [-2.730838, 4.171027, 20.27109], [-1.940461, 6.694874, 20.271169], [4.298436, 3.450843, 21.39148], [0.395459, 5.974526, 21.391491], [1.955678, 2.712907, 22.553036], [-1.94449, 5.236462, 22.552888], [-0.385773, 3.433429, 0.578926], [0.397099, 0.91003, 0.578568], [1.956643, 7.743018, 1.740677], [2.736579, 5.2194, 1.739753], [-0.389997, 1.974281, 2.860379], [0.400596, 4.497764, 2.859667], [1.938612, 6.300899, 4.042775], [-1.927752, 3.777315, 4.042775], [-0.398363, 0.543033, 5.119991], [0.408138, 3.067523, 5.11719], [-0.403147, 1.28288, 16.760156], [-4.267496, 3.806204, 16.760249], [-2.737752, 5.595227, 15.511439], [-1.933009, 3.072067, 15.510924], [-0.403976, -0.161479, 14.434001], [0.414722, 7.407092, 14.436235], [-2.730512, 4.163377, 13.248541], [-1.939493, 6.684007, 13.251372], [-0.376825, 8.502029, 12.121415], [0.399548, 0.918021, 12.129178], [-2.746276, 2.715218, 10.961467], [-1.96101, 5.221135, 10.968255], [-0.382139, 7.052608, 9.871033], [-4.282693, 4.511378, 9.867662], [-2.761432, 6.298007, 8.693719], [-1.936751, 3.79136, 8.686134], [-0.384731, 0.539696, 7.635834], [0.41047, 8.138487, 7.634524], [-2.744698, 4.860957, 6.369621], [-1.924093, 2.335581, 6.366885]]}, "relaxed_by_dft_angstrom": {"symbols": ["Ru", "Ru", "Ru", "Ru", "Ru", "Ru", "Ru", "Ru", "Ru", "Ru", "Ru", "Ru", "Ru", "Ru", "Ru", "Ru", "Ru", "Ru", "Ru", "Ru", "Ru", "Ru", "Ru", "Ru", "Ru", "Ru", "Ru", "Ru", "Ru", "Ru", "Ru", "Ru", "Ru", "Ru", "Ru", "Ru", "Ru", "Ru", "Ru", "Ru", "Ru", "Ru", "Ru", "Ru", "Ru", "Ru", "Ru", "Ru", "Ru", "Ru", "Ru", "Ru", "Ru", "Ru", "Ru", "Ru", "Ru", "Ru", "Ru", "Ru", "Ru", "Ru", "Ru", "Ru", "Ru", "Ru", "Ru", "Ru", "Ru", "Ru", "Ru", "Ru", "Ru", "Mn", "Ru", "Ru", "Ru", "Ru", "Ru", "Ru"], "cell": [[4.682946, 5.046903, 0.0], [-4.682946, 5.046903, 0.0], [0.0, -1.429956, 23.09771]], "positions": [[1.942159, 5.601014, 18.016201], [-1.930916, 3.077084, 18.015277], [-0.404023, -0.154262, 19.090013], [0.413196, 2.369104, 19.090486], [1.951758, 4.171116, 20.272025], [-1.942387, 1.647723, 20.272637], [-0.385213, 3.450547, 21.390338], [0.39459, 0.927518, 21.391014], [-2.728097, 2.714041, 22.552088], [2.736963, 5.236575, 22.551634], [-0.386338, 8.481519, 0.57701], [0.395753, 5.957349, 0.575544], [1.95662, 2.697057, 1.737103], [-1.948146, 5.219781, 1.7369], [-0.389183, 7.023152, 2.854173], [-4.286069, 4.500985, 2.861225], [-2.744158, 6.302347, 4.036213], [2.752857, 3.776938, 4.037979], [-0.396362, 5.594457, 5.110471], [0.410161, 8.115588, 5.116307], [-0.403396, 6.327608, 16.76752], [0.413374, 3.804, 16.767284], [1.943759, 5.593972, 15.51304], [2.749453, 3.067703, 15.517124], [-0.404123, 4.881749, 14.442036], [0.414324, 2.361518, 14.435071], [1.95391, 4.159327, 13.258489], [-1.942301, 1.633392, 13.259141], [-0.386528, 3.443293, 12.147908], [0.396854, 5.97364, 12.136108], [1.957489, 2.701444, 10.971835], [2.733673, 5.216987, 10.976295], [-0.385651, 1.993774, 9.860002], [0.401976, 4.511126, 9.867748], [1.939033, 6.311853, 8.684009], [2.758796, 3.796944, 8.688764], [-0.394454, 5.605239, 7.604151], [0.415759, 3.076764, 7.614446], [1.937489, 4.865793, 6.353752], [-1.929121, 7.390816, 6.354474], [-2.741046, 5.600992, 18.01667], [2.74948, 3.077203, 18.01512], [-0.402779, 4.893268, 19.090889], [0.413315, 7.416495, 19.091542], [-2.73098, 4.17006, 20.271483], [-1.942375, 6.694207, 20.272263], [4.297787, 3.450497, 21.390751], [0.395003, 5.974752, 21.390931], [1.95462, 2.713386, 22.551764], [-1.945041, 5.236643, 22.551209], [-0.386603, 3.433952, 0.576261], [0.396357, 0.910465, 0.575963], [1.954858, 7.743302, 1.737122], [2.736631, 5.221033, 1.735392], [-0.389629, 1.976875, 2.852993], [0.399058, 4.499773, 2.855488], [1.93847, 6.30054, 4.035332], [-1.926965, 3.77829, 4.034995], [-0.400132, 0.546294, 5.112611], [0.404052, 3.070828, 5.109874], [-0.403275, 1.280532, 16.76825], [-4.269428, 3.806355, 16.765251], [-2.737582, 5.589396, 15.517085], [-1.935764, 3.068372, 15.515764], [-0.405144, -0.167765, 14.445107], [0.417551, 7.404754, 14.446395], [-2.729663, 4.16355, 13.249626], [-1.944688, 6.676755, 13.258937], [-0.384577, 8.480721, 12.148978], [0.400138, 0.925157, 12.148498], [-2.733201, 2.693836, 10.981288], [-1.945793, 5.221667, 10.982218], [-0.385955, 7.028412, 9.875097], [-4.276867, 4.517632, 9.880599], [-2.745202, 6.320641, 8.678143], [-1.92074, 3.787588, 8.673796], [-0.389722, 0.548304, 7.613916], [0.41511, 8.138856, 7.616736], [-2.74364, 4.863089, 6.364721], [-1.922214, 2.340864, 6.360665]]}}, {"cell": "(11-22) twin boundary with one Mn", "site": "in place of one Ru, 0.0 Å from site 2, with like sites only 2.65 Å apart, 12 neighbours at 2.61–2.73 Å and the next at 3.73, +3.2 µB", "energy_from_the_grain_eV": -0.048, "dft_version": "0.2.0", "k_mesh": [5, 5, 2], "energy_eV": -469264.9510229701, "stress_GPa": [[2.0301, 0.0431, -0.0399], [0.0431, 1.0911, 0.2034], [-0.0399, 0.2034, 0.0165]], "total_site_moment_bohr_magnetons": 2.02, "start_made_by": "relaxation in the learned potential PET-OMat", "start_angstrom": {"symbols": ["Ru", "Ru", "Ru", "Ru", "Ru", "Ru", "Ru", "Ru", "Ru", "Ru", "Ru", "Ru", "Ru", "Ru", "Ru", "Ru", "Ru", "Ru", "Ru", "Ru", "Ru", "Ru", "Ru", "Ru", "Ru", "Ru", "Ru", "Ru", "Ru", "Ru", "Ru", "Ru", "Ru", "Ru", "Ru", "Ru", "Ru", "Ru", "Ru", "Ru", "Ru", "Ru", "Ru", "Ru", "Ru", "Ru", "Ru", "Ru", "Ru", "Ru", "Ru", "Ru", "Ru", "Ru", "Ru", "Ru", "Ru", "Ru", "Ru", "Ru", "Ru", "Ru", "Ru", "Ru", "Mn", "Ru", "Ru", "Ru", "Ru", "Ru", "Ru", "Ru", "Ru", "Ru", "Ru", "Ru", "Ru", "Ru", "Ru", "Ru"], "cell": [[4.682946, 5.046903, 0.0], [-4.682946, 5.046903, 0.0], [0.0, -1.429956, 23.09771]], "positions": [[1.945741, 5.60086, 18.009769], [-1.926376, 3.078222, 18.015252], [-0.405286, -0.153736, 19.086466], [0.412527, 2.368483, 19.082448], [1.950788, 4.170488, 20.26652], [-1.941191, 1.648011, 20.266439], [-0.384846, 3.451216, 21.387092], [0.394979, 0.927401, 21.386701], [-2.727622, 2.713305, 22.547945], [2.737733, 5.236546, 22.548068], [-0.386236, 8.480862, 0.573355], [0.396674, 5.957246, 0.573388], [1.956577, 2.696315, 1.734754], [-1.946713, 5.219828, 1.734571], [-0.390196, 7.022825, 2.854589], [-4.282679, 4.499151, 2.854115], [-2.744848, 6.301235, 4.037035], [2.75488, 3.777993, 4.037218], [-0.39811, 5.593581, 5.11055], [0.408924, 8.116828, 5.111604], [-0.406521, 6.333471, 16.755988], [0.4149, 3.806281, 16.762228], [1.963975, 5.591088, 15.510661], [2.772809, 3.088429, 15.500857], [-0.40108, 4.88523, 14.444345], [0.406593, 2.343269, 14.439066], [1.965628, 4.163131, 13.260853], [-1.927186, 1.626598, 13.268753], [-0.385486, 3.445093, 12.159671], [0.398472, 5.972453, 12.155335], [1.953907, 2.70002, 10.982138], [2.740456, 5.220437, 10.985637], [-0.387578, 1.987527, 9.873314], [0.397744, 4.510823, 9.875181], [1.937973, 6.310325, 8.688446], [2.756323, 3.78681, 8.687351], [-0.396492, 5.600566, 7.614151], [0.407986, 3.076904, 7.612472], [1.937712, 4.864039, 6.363099], [-1.927239, 7.386382, 6.363511], [-2.745655, 5.596719, 18.009259], [2.752028, 3.077797, 18.006538], [-0.402144, 4.89367, 19.087086], [0.414559, 7.416514, 19.082605], [-2.731903, 4.170901, 20.26694], [-1.941165, 6.693992, 20.265679], [4.29751, 3.45074, 21.386498], [0.394963, 5.974787, 21.386288], [1.955114, 2.712975, 22.547539], [-1.945032, 5.236717, 22.547578], [-0.386383, 3.433972, 0.573459], [0.396371, 0.910582, 0.572955], [1.956631, 7.743282, 1.734908], [2.736287, 5.21966, 1.734511], [-0.390141, 1.975684, 2.854673], [0.400204, 4.499203, 2.854076], [1.938159, 6.301361, 4.037115], [-1.927993, 3.777969, 4.037346], [-0.398091, 0.546481, 5.110817], [0.40885, 3.069948, 5.111173], [-0.403284, 1.27391, 16.74689], [-4.271446, 3.805577, 16.752235], [-2.754309, 5.59157, 15.508151], [-1.93391, 3.071806, 15.513451], [-0.403424, -0.165177, 14.443329], [0.408927, 7.424785, 14.451399], [-2.737843, 4.164939, 13.268755], [-1.944376, 6.682571, 13.263946], [-0.389647, 8.501158, 12.167103], [0.389442, 0.920425, 12.171169], [-2.725691, 2.69991, 10.983485], [-1.943666, 5.222046, 10.983407], [-0.387741, 7.036004, 9.875976], [-4.283466, 4.509324, 9.876019], [-2.745471, 6.309963, 8.687669], [-1.926453, 3.785968, 8.688867], [-0.396564, 0.553199, 7.613983], [0.407949, 8.124212, 7.613278], [-2.744764, 4.863934, 6.363303], [-1.92714, 2.339534, 6.363176]]}, "relaxed_by_dft_angstrom": {"symbols": ["Ru", "Ru", "Ru", "Ru", "Ru", "Ru", "Ru", "Ru", "Ru", "Ru", "Ru", "Ru", "Ru", "Ru", "Ru", "Ru", "Ru", "Ru", "Ru", "Ru", "Ru", "Ru", "Ru", "Ru", "Ru", "Ru", "Ru", "Ru", "Ru", "Ru", "Ru", "Ru", "Ru", "Ru", "Ru", "Ru", "Ru", "Ru", "Ru", "Ru", "Ru", "Ru", "Ru", "Ru", "Ru", "Ru", "Ru", "Ru", "Ru", "Ru", "Ru", "Ru", "Ru", "Ru", "Ru", "Ru", "Ru", "Ru", "Ru", "Ru", "Ru", "Ru", "Ru", "Ru", "Mn", "Ru", "Ru", "Ru", "Ru", "Ru", "Ru", "Ru", "Ru", "Ru", "Ru", "Ru", "Ru", "Ru", "Ru", "Ru"], "cell": [[4.682946, 5.046903, 0.0], [-4.682946, 5.046903, 0.0], [0.0, -1.429956, 23.09771]], "positions": [[1.953213, 5.596411, 18.017195], [-1.927263, 3.07607, 18.02149], [-0.402529, -0.158298, 19.09197], [0.411395, 2.364733, 19.082462], [1.952978, 4.164052, 20.270669], [-1.940946, 1.644597, 20.273712], [-0.382611, 3.449359, 21.389609], [0.39772, 0.924202, 21.389145], [-2.726604, 2.71055, 22.550259], [2.739529, 5.235214, 22.551051], [-0.38438, 8.479276, 0.574265], [0.398049, 5.955608, 0.575213], [1.957556, 2.695073, 1.735875], [-1.945109, 5.218237, 1.735634], [-0.388158, 7.022953, 2.855242], [-4.2824, 4.499511, 2.853607], [-2.744125, 6.301226, 4.036077], [2.755964, 3.777543, 4.034493], [-0.397864, 5.594196, 5.109205], [0.410235, 8.11779, 5.109633], [-0.405881, 6.33105, 16.754045], [0.416323, 3.804249, 16.766584], [1.938043, 5.605071, 15.528805], [2.751055, 3.061775, 15.508242], [-0.404534, 4.882718, 14.444199], [0.411091, 2.361835, 14.433623], [1.956792, 4.164188, 13.254464], [-1.940111, 1.647986, 13.252925], [-0.386937, 3.444222, 12.159642], [0.396615, 5.973085, 12.149151], [1.954403, 2.707829, 10.975905], [2.738933, 5.22004, 10.983437], [-0.391994, 1.993474, 9.863704], [0.395965, 4.516272, 9.870413], [1.936884, 6.31495, 8.684418], [2.75495, 3.793524, 8.680882], [-0.399266, 5.602925, 7.610498], [0.407901, 3.078889, 7.607211], [1.93848, 4.865915, 6.359292], [-1.927359, 7.388289, 6.361797], [-2.740828, 5.595432, 18.015432], [2.757318, 3.07351, 18.013966], [-0.400062, 4.890347, 19.097481], [0.416894, 7.415186, 19.08639], [-2.727539, 4.168488, 20.272829], [-1.938603, 6.689267, 20.270725], [4.299788, 3.448722, 21.391525], [0.398065, 5.970303, 21.391242], [1.957025, 2.711191, 22.549718], [-1.943485, 5.235479, 22.551416], [-0.38479, 3.432299, 0.575672], [0.397965, 0.909182, 0.574802], [1.957312, 7.742416, 1.736102], [2.737485, 5.218179, 1.736063], [-0.388291, 1.975727, 2.853597], [0.400645, 4.499153, 2.853866], [1.938749, 6.300684, 4.035888], [-1.926767, 3.777674, 4.035785], [-0.398941, 0.546219, 5.108017], [0.408731, 3.070212, 5.109243], [-0.397332, 1.278668, 16.768267], [-4.27041, 3.790495, 16.780933], [-2.741911, 5.590745, 15.51904], [-1.936685, 3.072502, 15.516027], [-0.40002, -0.156389, 14.445442], [0.407357, 7.401063, 14.456509], [-2.730875, 4.167194, 13.261663], [-1.947698, 6.681931, 13.260126], [-0.39025, 8.496243, 12.146802], [0.392127, 0.937032, 12.145132], [-2.728594, 2.705169, 10.973157], [-1.945663, 5.226306, 10.976702], [-0.388265, 7.036282, 9.876947], [-4.284913, 4.515735, 9.865956], [-2.745834, 6.31341, 8.680697], [-1.926247, 3.784097, 8.687223], [-0.39706, 0.552622, 7.608271], [0.405057, 8.12594, 7.607791], [-2.744099, 4.866206, 6.361352], [-1.928452, 2.34264, 6.35973]]}}, {"cell": "clean Σ7(0001) twist boundary", "k_mesh": [5, 5, 1], "energy_eV": -494812.4085025816, "stress_GPa": [[0.6578, 0.0154, 0.0758], [0.0154, 0.58, 0.4806], [0.0758, 0.4806, -0.583]], "total_site_moment_bohr_magnetons": 0.0, "start_made_by": "relaxation in the learned potential PET-OMat", "start_angstrom": {"symbols": ["Ru", "Ru", "Ru", "Ru", "Ru", "Ru", "Ru", "Ru", "Ru", "Ru", "Ru", "Ru", "Ru", "Ru", "Ru", "Ru", "Ru", "Ru", "Ru", "Ru", "Ru", "Ru", "Ru", "Ru", "Ru", "Ru", "Ru", "Ru", "Ru", "Ru", "Ru", "Ru", "Ru", "Ru", "Ru", "Ru", "Ru", "Ru", "Ru", "Ru", "Ru", "Ru", "Ru", "Ru", "Ru", "Ru", "Ru", "Ru", "Ru", "Ru", "Ru", "Ru", "Ru", "Ru", "Ru", "Ru", "Ru", "Ru", "Ru", "Ru", "Ru", "Ru", "Ru", "Ru", "Ru", "Ru", "Ru", "Ru", "Ru", "Ru", "Ru", "Ru", "Ru", "Ru", "Ru", "Ru", "Ru", "Ru", "Ru", "Ru", "Ru", "Ru", "Ru", "Ru"], "cell": [[6.75925, 2.341473, 0.0], [1.35185, 7.024419, 0.0], [0.225308, 2.809767, 25.827049]], "positions": [[0.902868, 3.211576, 22.634739], [6.273424, 4.771866, 20.570507], [2.272997, 5.568204, 22.641307], [0.995891, 4.755861, 20.528429], [3.634771, 7.895809, 22.659712], [2.262351, 7.191777, 20.583], [4.953037, 10.230827, 22.644286], [3.587868, 9.466134, 20.482817], [4.951775, 5.563034, 22.679891], [3.578474, 4.743721, 20.551294], [6.321469, 7.865378, 22.657082], [4.992962, 7.099325, 20.512741], [7.659033, 10.244788, 22.645814], [6.302421, 9.418321, 20.603267], [0.686711, 0.401295, 1.081702], [7.665914, 11.79725, 24.779835], [2.037118, 2.747386, 1.080806], [0.915997, 4.772589, 24.774962], [3.38613, 5.085299, 1.077103], [2.259016, 7.119687, 24.779676], [4.741876, 7.427949, 1.081066], [3.609691, 9.457248, 24.762253], [4.742724, 2.742212, 1.099537], [3.611227, 4.769961, 24.778631], [6.094287, 5.078427, 1.082655], [4.96678, 7.113478, 24.78574], [7.437415, 7.425723, 1.085965], [6.316775, 9.451075, 24.780367], [2.073836, 7.429092, 5.292091], [7.447708, 8.988986, 3.225661], [2.058842, 2.777042, 5.256673], [0.695641, 1.953935, 3.215358], [3.355308, 5.101786, 5.345286], [2.030174, 4.332796, 3.208727], [4.771797, 7.448068, 5.310386], [3.399852, 6.637977, 3.18046], [4.764372, 2.740607, 5.386003], [3.401707, 1.964692, 3.215275], [6.095573, 5.000514, 5.281654], [4.718445, 4.304192, 3.206577], [7.356886, 7.44464, 5.325313], [6.078654, 6.628881, 3.219114], [1.527866, 5.028132, 16.110754], [6.664718, 7.181141, 18.223745], [4.035603, 4.066397, 16.116173], [2.498455, 3.848061, 18.25843], [7.931295, 10.066205, 16.132493], [6.378504, 9.893301, 18.171444], [3.668701, 6.715937, 16.137154], [2.118374, 6.446765, 18.192878], [6.184978, 5.710265, 16.138042], [4.672639, 5.524188, 18.300774], [3.288831, 9.412189, 16.096887], [0.430285, 2.116533, 18.216664], [5.777623, 8.407314, 16.131516], [4.251338, 8.155354, 18.227038], [1.547048, 5.052375, 11.862162], [6.749485, 7.171768, 13.999498], [4.0543, 4.053639, 11.860983], [2.508498, 3.827598, 13.985798], [7.913766, 10.072383, 11.869683], [6.371462, 9.851587, 13.999765], [3.662779, 6.722991, 11.852136], [2.12053, 6.497933, 13.99763], [6.176185, 5.726581, 11.863688], [4.634583, 5.501326, 14.008517], [1.924368, 2.37216, 11.861516], [0.383234, 2.151433, 13.992624], [5.788143, 8.395804, 11.874574], [4.242523, 8.169536, 14.001038], [1.635983, 5.043784, 7.643166], [6.769664, 7.19568, 9.746989], [4.04586, 4.058929, 7.639888], [2.518893, 3.815795, 9.731402], [7.87046, 10.105978, 7.635613], [5.010824, 2.811502, 9.765272], [3.630803, 6.701983, 7.554616], [2.112703, 6.516207, 9.725546], [6.170389, 5.782035, 7.66414], [4.627182, 5.50647, 9.725727], [1.912656, 2.330351, 7.690208], [0.361871, 2.15711, 9.729363], [5.796156, 8.373907, 7.608014], [4.259148, 8.157594, 9.742872]]}, "relaxed_by_dft_angstrom": {"symbols": ["Ru", "Ru", "Ru", "Ru", "Ru", "Ru", "Ru", "Ru", "Ru", "Ru", "Ru", "Ru", "Ru", "Ru", "Ru", "Ru", "Ru", "Ru", "Ru", "Ru", "Ru", "Ru", "Ru", "Ru", "Ru", "Ru", "Ru", "Ru", "Ru", "Ru", "Ru", "Ru", "Ru", "Ru", "Ru", "Ru", "Ru", "Ru", "Ru", "Ru", "Ru", "Ru", "Ru", "Ru", "Ru", "Ru", "Ru", "Ru", "Ru", "Ru", "Ru", "Ru", "Ru", "Ru", "Ru", "Ru", "Ru", "Ru", "Ru", "Ru", "Ru", "Ru", "Ru", "Ru", "Ru", "Ru", "Ru", "Ru", "Ru", "Ru", "Ru", "Ru", "Ru", "Ru", "Ru", "Ru", "Ru", "Ru", "Ru", "Ru", "Ru", "Ru", "Ru", "Ru"], "cell": [[6.75925, 2.341473, 0.0], [1.35185, 7.024419, 0.0], [0.225308, 2.809767, 25.827049]], "positions": [[0.908792, 3.205476, 22.630252], [6.289533, 4.764894, 20.567296], [2.272858, 5.557547, 22.635755], [0.986373, 4.737231, 20.539075], [3.629604, 7.889319, 22.662644], [2.272736, 7.161603, 20.574546], [4.957556, 10.221301, 22.638516], [3.597254, 9.46409, 20.501941], [4.958827, 5.553173, 22.67764], [3.583399, 4.739599, 20.54551], [6.322589, 7.866634, 22.65319], [4.987436, 7.086538, 20.51908], [7.662405, 10.235023, 22.640287], [6.300674, 9.409823, 20.586335], [0.688528, 0.401273, 1.095444], [7.66629, 11.79822, 24.766783], [2.039298, 2.750667, 1.087625], [0.918363, 4.769259, 24.771678], [3.388663, 5.08893, 1.098839], [2.262864, 7.117142, 24.771539], [4.740085, 7.43395, 1.097937], [3.609862, 9.453592, 24.751876], [4.745325, 2.746498, 1.110454], [3.615456, 4.765013, 24.762643], [6.093595, 5.081548, 1.091955], [4.967098, 7.110065, 24.763826], [7.437149, 7.429977, 1.088748], [6.317033, 9.448626, 24.774463], [2.062757, 7.436791, 5.297872], [7.445714, 8.995305, 3.231039], [2.064392, 2.788939, 5.275507], [0.695929, 1.963811, 3.220875], [3.366294, 5.114991, 5.339251], [2.032436, 4.332841, 3.21257], [4.76922, 7.453279, 5.315918], [3.395908, 6.647746, 3.182224], [4.759841, 2.743291, 5.36512], [3.399234, 1.97564, 3.221279], [6.088373, 5.031912, 5.288662], [4.727035, 4.310366, 3.203161], [7.369325, 7.462649, 5.316503], [6.082201, 6.64078, 3.224191], [1.530126, 5.043136, 16.115482], [6.673588, 7.184978, 18.225622], [4.039669, 4.070057, 16.118487], [2.489797, 3.851593, 18.252466], [7.925754, 10.073951, 16.134712], [6.375124, 9.906801, 18.189666], [3.66809, 6.725406, 16.140739], [2.125283, 6.468551, 18.201953], [6.18271, 5.722132, 16.143165], [4.661313, 5.544233, 18.273199], [3.285354, 9.416169, 16.100107], [0.416734, 2.141605, 18.21412], [5.780229, 8.416187, 16.133762], [4.257736, 8.169572, 18.232619], [1.549224, 5.049625, 11.85374], [6.744457, 7.173854, 14.006943], [4.054473, 4.050647, 11.844917], [2.507241, 3.82872, 14.003605], [7.910844, 10.067573, 11.860994], [6.368734, 9.854477, 14.011397], [3.661501, 6.720672, 11.840802], [2.120823, 6.497823, 14.005657], [6.172593, 5.725614, 11.855891], [4.633011, 5.502563, 14.019895], [1.923936, 2.368489, 11.849815], [0.383732, 2.155296, 13.99988], [5.786143, 8.393932, 11.855855], [4.23963, 8.171379, 14.016644], [1.622238, 5.03875, 7.640122], [6.764555, 7.179211, 9.741753], [4.036976, 4.044691, 7.632622], [2.513121, 3.805672, 9.728886], [7.878681, 10.081303, 7.640669], [5.010843, 2.807336, 9.762901], [3.637635, 6.68282, 7.584277], [2.112224, 6.502581, 9.719521], [6.159208, 5.759993, 7.656279], [4.624528, 5.495915, 9.721134], [1.912095, 2.314523, 7.671173], [0.364678, 2.149043, 9.725783], [5.803502, 8.370088, 7.613211], [4.252063, 8.153317, 9.739669]]}}, {"cell": "Σ7(0001) twist boundary with one Mn", "site": "in place of one Ru, 0.3 Å from site 14, 13 neighbours at 2.48–3.38 Å and the next at 3.71, +3.4 µB", "energy_from_the_grain_eV": -0.354, "dft_version": "0.2.0", "k_mesh": [5, 5, 1], "energy_eV": -492826.04575532145, "stress_GPa": [[0.6724, 0.1334, 0.1658], [0.1334, 0.5593, 0.1625], [0.1658, 0.1625, -0.5242]], "total_site_moment_bohr_magnetons": 2.68, "start_made_by": "relaxation in the learned potential PET-OMat", "start_angstrom": {"symbols": ["Ru", "Ru", "Ru", "Ru", "Ru", "Ru", "Ru", "Ru", "Ru", "Ru", "Ru", "Ru", "Ru", "Ru", "Ru", "Ru", "Ru", "Ru", "Ru", "Ru", "Ru", "Ru", "Ru", "Ru", "Ru", "Ru", "Ru", "Ru", "Ru", "Ru", "Ru", "Ru", "Mn", "Ru", "Ru", "Ru", "Ru", "Ru", "Ru", "Ru", "Ru", "Ru", "Ru", "Ru", "Ru", "Ru", "Ru", "Ru", "Ru", "Ru", "Ru", "Ru", "Ru", "Ru", "Ru", "Ru", "Ru", "Ru", "Ru", "Ru", "Ru", "Ru", "Ru", "Ru", "Ru", "Ru", "Ru", "Ru", "Ru", "Ru", "Ru", "Ru", "Ru", "Ru", "Ru", "Ru", "Ru", "Ru", "Ru", "Ru", "Ru", "Ru", "Ru", "Ru"], "cell": [[6.75925, 2.341473, 0.0], [1.35185, 7.024419, 0.0], [0.225308, 2.809767, 25.827049]], "positions": [[1.155671, 3.023813, 22.649237], [6.542088, 4.55516, 20.610529], [2.520148, 5.347513, 22.640536], [1.161657, 4.557803, 20.566534], [3.879626, 7.711812, 22.674614], [2.57678, 6.898065, 20.575657], [5.235038, 10.026248, 22.642447], [3.850514, 9.347373, 20.581987], [5.203968, 5.361438, 22.664002], [3.843308, 4.530745, 20.475338], [6.557293, 7.692577, 22.68141], [5.180038, 6.90509, 20.532126], [7.929936, 10.015245, 22.646477], [6.611453, 9.20999, 20.542158], [0.936499, 0.212845, 1.109701], [7.918651, 11.602874, 24.778928], [2.297394, 2.556471, 1.098166], [1.166737, 4.57857, 24.78143], [3.642512, 4.900882, 1.122838], [2.52256, 6.921545, 24.781158], [4.991117, 7.242993, 1.101472], [3.862933, 9.266215, 24.774625], [4.99841, 2.557686, 1.114319], [3.869855, 4.573507, 24.758743], [6.351149, 4.890286, 1.112574], [5.216315, 6.916964, 24.775844], [7.695541, 7.236081, 1.092373], [6.572031, 9.258085, 24.785531], [2.231312, 7.264941, 5.338072], [7.688784, 8.803159, 3.243271], [2.370569, 2.60322, 5.31537], [0.95965, 1.783635, 3.243942], [3.643147, 4.985124, 5.285213], [2.303171, 4.12781, 3.235381], [4.993477, 7.213643, 5.3653], [3.640346, 6.470957, 3.213283], [5.004574, 2.604076, 5.34556], [3.654309, 1.772679, 3.212795], [6.363369, 4.857534, 5.358854], [4.995021, 4.132836, 3.231706], [7.674581, 7.233701, 5.266425], [6.324613, 6.45137, 3.21035], [1.299307, 5.23855, 16.125295], [6.511319, 7.391189, 18.297789], [3.797527, 4.257805, 16.101286], [2.276282, 3.993424, 18.258895], [7.650207, 10.275792, 16.13512], [6.111016, 10.089815, 18.227204], [3.402566, 6.912912, 16.139723], [1.797728, 6.704627, 18.213135], [5.928013, 5.940224, 16.137831], [4.395932, 5.751621, 18.200579], [3.056754, 9.595763, 16.127253], [0.151699, 2.389702, 18.170406], [5.543056, 8.602377, 16.145762], [4.031131, 8.299959, 18.258001], [1.296139, 5.241346, 11.855566], [6.500261, 7.369324, 14.017448], [3.801329, 4.235385, 11.845924], [2.25636, 4.016859, 14.006534], [7.660423, 10.256304, 11.86941], [6.115408, 10.041711, 14.013151], [3.420289, 6.911007, 11.846199], [1.868665, 6.693425, 14.00741], [5.92073, 5.921487, 11.853339], [4.383906, 5.69605, 14.008909], [1.674831, 2.565679, 11.853904], [0.13729, 2.351602, 14.00647], [5.534301, 8.584855, 11.838649], [3.993645, 8.361368, 14.018303], [1.322291, 5.273399, 7.674541], [6.504754, 7.35858, 9.717027], [3.790167, 4.156286, 7.61395], [2.255712, 4.003099, 9.721027], [7.682872, 10.24401, 7.60233], [4.781966, 3.002643, 9.753996], [3.481048, 6.87958, 7.62792], [1.875465, 6.704081, 9.751072], [5.886906, 5.956668, 7.611112], [4.37885, 5.662897, 9.711441], [1.624673, 2.554707, 7.662172], [0.106919, 2.332272, 9.75818], [5.509067, 8.552828, 7.620194], [3.978255, 8.357472, 9.721248]]}, "relaxed_by_dft_angstrom": {"symbols": ["Ru", "Ru", "Ru", "Ru", "Ru", "Ru", "Ru", "Ru", "Ru", "Ru", "Ru", "Ru", "Ru", "Ru", "Ru", "Ru", "Ru", "Ru", "Ru", "Ru", "Ru", "Ru", "Ru", "Ru", "Ru", "Ru", "Ru", "Ru", "Ru", "Ru", "Ru", "Ru", "Mn", "Ru", "Ru", "Ru", "Ru", "Ru", "Ru", "Ru", "Ru", "Ru", "Ru", "Ru", "Ru", "Ru", "Ru", "Ru", "Ru", "Ru", "Ru", "Ru", "Ru", "Ru", "Ru", "Ru", "Ru", "Ru", "Ru", "Ru", "Ru", "Ru", "Ru", "Ru", "Ru", "Ru", "Ru", "Ru", "Ru", "Ru", "Ru", "Ru", "Ru", "Ru", "Ru", "Ru", "Ru", "Ru", "Ru", "Ru", "Ru", "Ru", "Ru", "Ru"], "cell": [[6.75925, 2.341473, 0.0], [1.35185, 7.024419, 0.0], [0.225308, 2.809767, 25.827049]], "positions": [[1.131323, 3.029542, 22.643051], [6.503435, 4.572917, 20.596098], [2.501526, 5.363977, 22.631818], [1.155981, 4.575651, 20.549755], [3.860268, 7.718173, 22.672936], [2.542291, 6.924847, 20.574498], [5.204224, 10.040216, 22.641303], [3.829842, 9.344538, 20.549417], [5.184642, 5.37216, 22.661497], [3.811589, 4.549101, 20.508751], [6.543939, 7.696736, 22.67971], [5.174714, 6.932956, 20.527363], [7.905455, 10.035538, 22.642968], [6.575166, 9.232691, 20.562919], [0.916921, 0.217533, 1.096177], [7.900043, 11.607233, 24.786183], [2.279794, 2.55439, 1.089293], [1.147689, 4.586176, 24.767827], [3.624009, 4.902167, 1.109113], [2.503875, 6.927814, 24.779811], [4.976904, 7.24758, 1.097908], [3.846448, 9.275215, 24.769088], [4.978384, 2.55851, 1.108451], [3.849383, 4.580208, 24.765111], [6.335707, 4.894858, 1.106342], [5.199581, 6.922457, 24.77285], [7.674984, 7.236992, 1.088792], [6.551481, 9.264256, 24.778626], [2.22484, 7.294764, 5.333738], [7.679884, 8.800893, 3.241396], [2.309498, 2.57365, 5.287713], [0.935643, 1.778038, 3.224936], [3.612406, 4.987954, 5.333746], [2.271646, 4.12837, 3.21512], [4.990242, 7.256088, 5.352088], [3.627031, 6.467374, 3.193326], [5.003696, 2.579652, 5.356167], [3.636252, 1.778884, 3.204515], [6.367738, 4.841429, 5.348349], [4.976099, 4.128408, 3.217163], [7.616612, 7.242567, 5.291088], [6.30371, 6.448368, 3.202645], [1.315677, 5.223048, 16.124857], [6.508048, 7.375001, 18.270747], [3.813849, 4.244801, 16.106426], [2.303677, 3.993327, 18.260037], [7.679724, 10.26456, 16.13451], [6.13647, 10.062908, 18.213447], [3.426286, 6.900487, 16.142272], [1.827368, 6.675463, 18.208957], [5.953958, 5.918136, 16.141949], [4.421316, 5.723061, 18.235123], [3.072608, 9.587714, 16.127953], [0.189018, 2.364127, 18.195101], [5.559433, 8.588592, 16.147148], [4.055214, 8.290992, 18.245659], [1.311548, 5.239689, 11.857585], [6.522311, 7.361478, 14.020973], [3.822065, 4.230914, 11.857805], [2.275297, 4.010594, 14.003442], [7.682689, 10.254918, 11.867122], [6.133387, 10.035062, 14.017445], [3.439238, 6.904875, 11.853938], [1.885151, 6.685177, 14.013631], [5.941073, 5.913917, 11.853581], [4.404881, 5.688188, 14.016204], [1.689106, 2.561775, 11.862591], [0.157323, 2.342363, 14.010899], [5.55381, 8.578666, 11.84904], [4.015456, 8.352024, 14.014058], [1.360026, 5.257462, 7.655764], [6.530787, 7.363105, 9.723615], [3.825596, 4.170881, 7.662623], [2.275775, 4.007381, 9.733522], [7.684172, 10.257556, 7.607095], [4.79726, 2.999907, 9.765238], [3.484606, 6.905704, 7.617668], [1.887715, 6.702056, 9.750928], [5.900965, 5.962396, 7.619892], [4.400492, 5.67314, 9.72277], [1.661537, 2.555612, 7.677036], [0.128308, 2.33425, 9.755593], [5.530416, 8.546887, 7.62796], [4.00267, 8.352178, 9.730133]]}}, {"cell": "Σ7(0001) twist boundary with one Mn", "site": "in place of one Ru, 0.2 Å from site 6, 12 neighbours at 2.47–3.20 Å and the next at 3.51, +3.4 µB", "energy_from_the_grain_eV": -0.331, "dft_version": "0.2.0", "k_mesh": [5, 5, 1], "energy_eV": -492826.02255765797, "stress_GPa": [[0.5809, 0.0016, 0.0859], [0.0016, 0.6506, 0.2489], [0.0859, 0.2489, -0.4459]], "total_site_moment_bohr_magnetons": 2.59, "start_made_by": "relaxation in the learned potential PET-OMat", "start_angstrom": {"symbols": ["Ru", "Mn", "Ru", "Ru", "Ru", "Ru", "Ru", "Ru", "Ru", "Ru", "Ru", "Ru", "Ru", "Ru", "Ru", "Ru", "Ru", "Ru", "Ru", "Ru", "Ru", "Ru", "Ru", "Ru", "Ru", "Ru", "Ru", "Ru", "Ru", "Ru", "Ru", "Ru", "Ru", "Ru", "Ru", "Ru", "Ru", "Ru", "Ru", "Ru", "Ru", "Ru", "Ru", "Ru", "Ru", "Ru", "Ru", "Ru", "Ru", "Ru", "Ru", "Ru", "Ru", "Ru", "Ru", "Ru", "Ru", "Ru", "Ru", "Ru", "Ru", "Ru", "Ru", "Ru", "Ru", "Ru", "Ru", "Ru", "Ru", "Ru", "Ru", "Ru", "Ru", "Ru", "Ru", "Ru", "Ru", "Ru", "Ru", "Ru", "Ru", "Ru", "Ru", "Ru"], "cell": [[6.75925, 2.341473, 0.0], [1.35185, 7.024419, 0.0], [0.225308, 2.809767, 25.827049]], "positions": [[1.053802, 3.275055, 22.632799], [6.425405, 4.900699, 20.572594], [2.410977, 5.631337, 22.635325], [1.101046, 4.819145, 20.497839], [3.766727, 7.953399, 22.675104], [2.419938, 7.235489, 20.541535], [5.114105, 10.284455, 22.633915], [3.755991, 9.529719, 20.551323], [5.111909, 5.613233, 22.647995], [3.695113, 4.788267, 20.546812], [6.469143, 7.936427, 22.652917], [5.138218, 7.144189, 20.527956], [7.828982, 10.315831, 22.644802], [6.489215, 9.493517, 20.592367], [0.834822, 0.469941, 1.092613], [7.812578, 11.869228, 24.757499], [2.190766, 2.81757, 1.093606], [1.066615, 4.838104, 24.767149], [3.539328, 5.154489, 1.104592], [2.41402, 7.181708, 24.776755], [4.888522, 7.499111, 1.095423], [3.761934, 9.521168, 24.759404], [4.891611, 2.812177, 1.111332], [3.76305, 4.832952, 24.760237], [6.245563, 5.147128, 1.093654], [5.11535, 7.175205, 24.764815], [7.586608, 7.498506, 1.086204], [6.468124, 9.517404, 24.777526], [2.192436, 7.51669, 5.330424], [7.594155, 9.074395, 3.222796], [2.253771, 2.877464, 5.311645], [0.859748, 2.030586, 3.223002], [3.531257, 5.160326, 5.312466], [2.182305, 4.394255, 3.222393], [4.889681, 7.472428, 5.319943], [3.531022, 6.720561, 3.181181], [4.881177, 2.80365, 5.392682], [3.543893, 2.031204, 3.227248], [6.250518, 5.108667, 5.287066], [4.886653, 4.369545, 3.215258], [7.528088, 7.536531, 5.273935], [6.22637, 6.707019, 3.223828], [1.391422, 4.981453, 16.10792], [6.570817, 7.100711, 18.238021], [3.898349, 4.00909, 16.130688], [2.363718, 3.798335, 18.260902], [7.767609, 10.0041, 16.149565], [6.188991, 9.811549, 18.199253], [3.518191, 6.66202, 16.152862], [1.955464, 6.4248, 18.216061], [6.050833, 5.654808, 16.153286], [4.534187, 5.513817, 18.235057], [3.141466, 9.349833, 16.131876], [0.285356, 2.04224, 18.251578], [5.635555, 8.333614, 16.145231], [4.094364, 8.093783, 18.300627], [1.404117, 4.98121, 11.862494], [6.600428, 7.105895, 14.013446], [3.907519, 3.982343, 11.862806], [2.36338, 3.758527, 14.016144], [7.768955, 9.998928, 11.870247], [6.221792, 9.785856, 14.02342], [3.52113, 6.657977, 11.848308], [1.976854, 6.434134, 14.015944], [6.027391, 5.660471, 11.866868], [4.490685, 5.4375, 14.025073], [1.77889, 2.301264, 11.858614], [0.241037, 2.085891, 14.013158], [5.642412, 8.328467, 11.860308], [4.094432, 8.106289, 14.036561], [1.460789, 4.976015, 7.67002], [6.620321, 7.111384, 9.735563], [3.883475, 3.957532, 7.626208], [2.368782, 3.727099, 9.738532], [7.775673, 9.997739, 7.648346], [4.871992, 2.755976, 9.776666], [3.529387, 6.650462, 7.574666], [1.980809, 6.435152, 9.732899], [5.985873, 5.702797, 7.672409], [4.469908, 5.41943, 9.737924], [1.734288, 2.224553, 7.648064], [0.21716, 2.081312, 9.73648], [5.681555, 8.331109, 7.644527], [4.105047, 8.09713, 9.735609]]}, "relaxed_by_dft_angstrom": {"symbols": ["Ru", "Mn", "Ru", "Ru", "Ru", "Ru", "Ru", "Ru", "Ru", "Ru", "Ru", "Ru", "Ru", "Ru", "Ru", "Ru", "Ru", "Ru", "Ru", "Ru", "Ru", "Ru", "Ru", "Ru", "Ru", "Ru", "Ru", "Ru", "Ru", "Ru", "Ru", "Ru", "Ru", "Ru", "Ru", "Ru", "Ru", "Ru", "Ru", "Ru", "Ru", "Ru", "Ru", "Ru", "Ru", "Ru", "Ru", "Ru", "Ru", "Ru", "Ru", "Ru", "Ru", "Ru", "Ru", "Ru", "Ru", "Ru", "Ru", "Ru", "Ru", "Ru", "Ru", "Ru", "Ru", "Ru", "Ru", "Ru", "Ru", "Ru", "Ru", "Ru", "Ru", "Ru", "Ru", "Ru", "Ru", "Ru", "Ru", "Ru", "Ru", "Ru", "Ru", "Ru"], "cell": [[6.75925, 2.341473, 0.0], [1.35185, 7.024419, 0.0], [0.225308, 2.809767, 25.827049]], "positions": [[1.055773, 3.271771, 22.6544], [6.406038, 4.888904, 20.543575], [2.409333, 5.626578, 22.647866], [1.116028, 4.84026, 20.506683], [3.763974, 7.956381, 22.678716], [2.415007, 7.208144, 20.564], [5.114203, 10.287059, 22.639546], [3.773423, 9.515186, 20.527717], [5.104806, 5.616416, 22.670907], [3.67024, 4.794622, 20.552916], [6.46564, 7.925986, 22.661474], [5.111184, 7.171951, 20.524746], [7.81989, 10.303775, 22.663743], [6.468131, 9.469639, 20.592908], [0.8328, 0.466073, 1.104665], [7.812033, 11.863974, 24.763108], [2.189108, 2.813497, 1.101499], [1.064263, 4.836033, 24.772602], [3.540138, 5.150379, 1.10131], [2.415244, 7.178121, 24.788601], [4.888192, 7.492406, 1.092078], [3.761776, 9.519951, 24.76572], [4.889455, 2.808315, 1.114708], [3.759525, 4.829894, 24.773497], [6.245115, 5.140021, 1.090601], [5.11072, 7.174901, 24.774421], [7.585432, 7.492808, 1.094203], [6.466067, 9.512849, 24.785277], [2.205414, 7.506493, 5.331384], [7.59413, 9.063326, 3.219072], [2.247686, 2.857245, 5.297671], [0.855147, 2.022413, 3.225428], [3.525542, 5.151549, 5.327693], [2.181073, 4.390831, 3.23058], [4.88834, 7.478543, 5.317393], [3.53712, 6.711698, 3.185371], [4.884811, 2.809323, 5.38506], [3.545796, 2.025305, 3.23064], [6.255299, 5.084252, 5.293776], [4.883176, 4.364729, 3.226935], [7.524131, 7.523894, 5.298008], [6.227772, 6.696217, 3.230571], [1.393876, 4.978284, 16.105127], [6.563351, 7.106886, 18.240271], [3.89903, 4.00578, 16.127649], [2.367795, 3.801054, 18.265075], [7.76903, 10.006201, 16.13874], [6.202802, 9.814769, 18.202681], [3.525327, 6.661893, 16.14378], [1.96054, 6.429003, 18.203456], [6.049454, 5.65835, 16.148049], [4.533801, 5.505332, 18.252054], [3.149506, 9.354897, 16.119952], [0.299029, 2.047413, 18.210079], [5.639424, 8.341454, 16.141163], [4.103296, 8.087607, 18.267156], [1.404432, 4.98691, 11.857608], [6.606986, 7.109641, 14.011132], [3.909288, 3.987375, 11.858387], [2.366495, 3.764374, 14.006406], [7.771948, 10.004358, 11.86485], [6.224693, 9.788348, 14.01612], [3.523974, 6.663024, 11.845584], [1.979239, 6.436327, 14.014838], [6.028045, 5.664808, 11.865608], [4.494801, 5.440471, 14.021179], [1.779395, 2.305711, 11.855394], [0.244611, 2.089138, 14.004403], [5.64295, 8.334562, 11.857055], [4.099277, 8.10805, 14.026308], [1.470405, 4.982623, 7.659669], [6.623359, 7.12041, 9.732387], [3.892257, 3.964981, 7.629058], [2.368954, 3.740955, 9.738343], [7.764917, 10.018529, 7.63857], [4.872525, 2.759838, 9.773987], [3.518122, 6.665435, 7.58293], [1.97971, 6.443177, 9.729523], [5.991651, 5.714965, 7.664641], [4.474386, 5.428515, 9.734242], [1.742258, 2.239347, 7.655782], [0.217829, 2.09122, 9.729258], [5.667489, 8.335841, 7.639748], [4.105707, 8.101801, 9.732881]]}}, {"cell": "Σ7(0001) twist boundary with one Mn", "site": "in place of one Ru, 0.2 Å from site 2, 10 neighbours at 2.47–2.78 Å and the next at 3.06, +3.4 µB", "energy_from_the_grain_eV": -0.31, "dft_version": "0.2.0", "k_mesh": [5, 5, 1], "energy_eV": -492826.00108811207, "stress_GPa": [[0.697, 0.0757, 0.1491], [0.0757, 0.5585, 0.4235], [0.1491, 0.4235, -0.5125]], "total_site_moment_bohr_magnetons": 2.55, "start_made_by": "relaxation in the learned potential PET-OMat", "start_angstrom": {"symbols": ["Ru", "Ru", "Ru", "Ru", "Ru", "Ru", "Ru", "Ru", "Ru", "Ru", "Ru", "Ru", "Ru", "Mn", "Ru", "Ru", "Ru", "Ru", "Ru", "Ru", "Ru", "Ru", "Ru", "Ru", "Ru", "Ru", "Ru", "Ru", "Ru", "Ru", "Ru", "Ru", "Ru", "Ru", "Ru", "Ru", "Ru", "Ru", "Ru", "Ru", "Ru", "Ru", "Ru", "Ru", "Ru", "Ru", "Ru", "Ru", "Ru", "Ru", "Ru", "Ru", "Ru", "Ru", "Ru", "Ru", "Ru", "Ru", "Ru", "Ru", "Ru", "Ru", "Ru", "Ru", "Ru", "Ru", "Ru", "Ru", "Ru", "Ru", "Ru", "Ru", "Ru", "Ru", "Ru", "Ru", "Ru", "Ru", "Ru", "Ru", "Ru", "Ru", "Ru", "Ru"], "cell": [[6.75925, 2.341473, 0.0], [1.35185, 7.024419, 0.0], [0.225308, 2.809767, 25.827049]], "positions": [[0.887027, 3.087114, 22.634344], [6.250783, 4.615081, 20.547827], [2.262036, 5.435878, 22.633429], [0.968065, 4.606774, 20.561026], [3.619833, 7.791693, 22.660369], [2.264543, 7.009793, 20.597478], [4.96266, 10.10715, 22.632076], [3.587776, 9.384761, 20.504758], [4.956879, 5.441753, 22.671077], [3.600798, 4.633483, 20.52896], [6.310763, 7.776136, 22.645853], [4.956231, 7.01906, 20.526771], [7.639169, 10.113615, 22.642814], [6.273732, 9.253443, 20.567871], [0.68073, 0.295385, 1.102383], [7.657249, 11.689763, 24.770776], [2.031736, 2.644912, 1.087472], [0.908087, 4.659102, 24.774525], [3.380807, 4.986661, 1.100503], [2.255847, 7.008246, 24.774669], [4.734475, 7.330488, 1.096878], [3.600338, 9.348885, 24.755068], [4.737061, 2.64426, 1.108567], [3.607669, 4.65992, 24.759578], [6.085705, 4.978, 1.092863], [4.957113, 7.0031, 24.763242], [7.430793, 7.324319, 1.09141], [6.308053, 9.340599, 24.765353], [2.042357, 7.325396, 5.310605], [7.434785, 8.891226, 3.234414], [2.052028, 2.670666, 5.271611], [0.681533, 1.858383, 3.223145], [3.346552, 5.036558, 5.332352], [2.02476, 4.226688, 3.221929], [4.781953, 7.360857, 5.327869], [3.395664, 6.554196, 3.191546], [4.757199, 2.672163, 5.354689], [3.398302, 1.872227, 3.221468], [6.087747, 4.929083, 5.309839], [4.723522, 4.216753, 3.207886], [7.385238, 7.34923, 5.321887], [6.078196, 6.537372, 3.216966], [1.544645, 5.155057, 16.130715], [6.693238, 7.306317, 18.261563], [4.054526, 4.169038, 16.13114], [2.481249, 3.938541, 18.262292], [7.927866, 10.192615, 16.150594], [6.406774, 10.05821, 18.271665], [3.689084, 6.838285, 16.146657], [2.141002, 6.593361, 18.191701], [6.194639, 5.844371, 16.154952], [4.667367, 5.641968, 18.269922], [3.309614, 9.520711, 16.105408], [0.427048, 2.277789, 18.203347], [5.80457, 8.541623, 16.152861], [4.291934, 8.265563, 18.242496], [1.56124, 5.15761, 11.866356], [6.758753, 7.286127, 14.020872], [4.068778, 4.155479, 11.851059], [2.521234, 3.939245, 14.014709], [7.923207, 10.176312, 11.871793], [6.382822, 9.964265, 14.02243], [3.675231, 6.826297, 11.852179], [2.133828, 6.609673, 14.016479], [6.185212, 5.832749, 11.863447], [4.646688, 5.609387, 14.03177], [1.937774, 2.477173, 11.860428], [0.397731, 2.266354, 14.013449], [5.798488, 8.499769, 11.861431], [4.258417, 8.279385, 14.023046], [1.627291, 5.151119, 7.650232], [6.777713, 7.276262, 9.747861], [4.064264, 4.128009, 7.638241], [2.526671, 3.92002, 9.738657], [7.885946, 10.193981, 7.632649], [5.027988, 2.90631, 9.764388], [3.651177, 6.7755, 7.607557], [2.120319, 6.610402, 9.737211], [6.169182, 5.861054, 7.633902], [4.639938, 5.596952, 9.726048], [1.928856, 2.441253, 7.686293], [0.374405, 2.255791, 9.735574], [5.792537, 8.446729, 7.632767], [4.256078, 8.25446, 9.741816]]}, "relaxed_by_dft_angstrom": {"symbols": ["Ru", "Ru", "Ru", "Ru", "Ru", "Ru", "Ru", "Ru", "Ru", "Ru", "Ru", "Ru", "Ru", "Mn", "Ru", "Ru", "Ru", "Ru", "Ru", "Ru", "Ru", "Ru", "Ru", "Ru", "Ru", "Ru", "Ru", "Ru", "Ru", "Ru", "Ru", "Ru", "Ru", "Ru", "Ru", "Ru", "Ru", "Ru", "Ru", "Ru", "Ru", "Ru", "Ru", "Ru", "Ru", "Ru", "Ru", "Ru", "Ru", "Ru", "Ru", "Ru", "Ru", "Ru", "Ru", "Ru", "Ru", "Ru", "Ru", "Ru", "Ru", "Ru", "Ru", "Ru", "Ru", "Ru", "Ru", "Ru", "Ru", "Ru", "Ru", "Ru", "Ru", "Ru", "Ru", "Ru", "Ru", "Ru", "Ru", "Ru", "Ru", "Ru", "Ru", "Ru"], "cell": [[6.75925, 2.341473, 0.0], [1.35185, 7.024419, 0.0], [0.225308, 2.809767, 25.827049]], "positions": [[0.896069, 3.106661, 22.646818], [6.279498, 4.657856, 20.564374], [2.261179, 5.460852, 22.636664], [0.985324, 4.607874, 20.547095], [3.63275, 7.80616, 22.666536], [2.292409, 7.039291, 20.590229], [4.958374, 10.131332, 22.654579], [3.562606, 9.387294, 20.496102], [4.956074, 5.451608, 22.678382], [3.593167, 4.673976, 20.536481], [6.315013, 7.783273, 22.665951], [4.956316, 6.997833, 20.521859], [7.657177, 10.135708, 22.663872], [6.285302, 9.264134, 20.550103], [0.683202, 0.306776, 1.104621], [7.660144, 11.703331, 24.780338], [2.035182, 2.654842, 1.084384], [0.91119, 4.672326, 24.780648], [3.385103, 4.995184, 1.093936], [2.259958, 7.021798, 24.782486], [4.738825, 7.339328, 1.103381], [3.60347, 9.35989, 24.762765], [4.738923, 2.653333, 1.108861], [3.609129, 4.674493, 24.772095], [6.088762, 4.986833, 1.098673], [4.960355, 7.010778, 24.772006], [7.43224, 7.333154, 1.097507], [6.311686, 9.352646, 24.765522], [2.048184, 7.33678, 5.305644], [7.44035, 8.898274, 3.240712], [2.057117, 2.679285, 5.275514], [0.688237, 1.868117, 3.226022], [3.357107, 5.037202, 5.335465], [2.030258, 4.234543, 3.223163], [4.780933, 7.358123, 5.324643], [3.396603, 6.556939, 3.194333], [4.767528, 2.671625, 5.35977], [3.396906, 1.878358, 3.223069], [6.08983, 4.930633, 5.308712], [4.724242, 4.221223, 3.214326], [7.382103, 7.360959, 5.324648], [6.08147, 6.543376, 3.21332], [1.543561, 5.13798, 16.128524], [6.683322, 7.284476, 18.247017], [4.045893, 4.160265, 16.120644], [2.492244, 3.925502, 18.264601], [7.931652, 10.171346, 16.139549], [6.39453, 10.030938, 18.209879], [3.678225, 6.822181, 16.143215], [2.124652, 6.572606, 18.20302], [6.191476, 5.826931, 16.146988], [4.672257, 5.62448, 18.274816], [3.303003, 9.509191, 16.105366], [0.418556, 2.246916, 18.204019], [5.794563, 8.516215, 16.144919], [4.285937, 8.249679, 18.242786], [1.555536, 5.149936, 11.861099], [6.755683, 7.275784, 14.01682], [4.066388, 4.14719, 11.850845], [2.515747, 3.927544, 14.007705], [7.920125, 10.168419, 11.868523], [6.377633, 9.951948, 14.016246], [3.670508, 6.816673, 11.850494], [2.129651, 6.598232, 14.010921], [6.181609, 5.8246, 11.859348], [4.642593, 5.59918, 14.028033], [1.932012, 2.468656, 11.860358], [0.394481, 2.254589, 14.008058], [5.794745, 8.49104, 11.862179], [4.254913, 8.269043, 14.018321], [1.621505, 5.145522, 7.651568], [6.773749, 7.27547, 9.747925], [4.061413, 4.134278, 7.643743], [2.522649, 3.910236, 9.738525], [7.878324, 10.185559, 7.634157], [5.022394, 2.902098, 9.7633], [3.651107, 6.77477, 7.599492], [2.117989, 6.606228, 9.73525], [6.161945, 5.859264, 7.648138], [4.635953, 5.592468, 9.725913], [1.922432, 2.433622, 7.681618], [0.37182, 2.249262, 9.734189], [5.79461, 8.444845, 7.626912], [4.253438, 8.252126, 9.74147]]}}], "run_times": ["r²SCAN lattice constants in the DFT code (2 atoms): 54 s on 16 vCPUs (Intel Xeon).", "r²SCAN equation of state in the DFT code (2 atoms): 19 s on 16 vCPUs (AMD EPYC).", "vibrations with the learned potential PET-OMat (96 atoms): 56 s on 16 vCPUs (AMD EPYC).", "search for sites, and vibrations, with the learned potential PET-OMat, 4 runs (80 to 96 atoms): 72 to 198 s each on 16 vCPUs (AMD EPYC).", "r²SCAN relaxation, 4 runs (80 to 96 atoms): 39 to 280 s each on 16 vCPUs (AMD EPYC, Intel Xeon).", "r²SCAN relaxation, 10 runs (80 to 96 atoms): 594 to 1,617 s each on 60 vCPUs (AMD EPYC).", "search for the boundary's structure with the learned potential PET-OMat, 3 runs (80 to 88 atoms): 65 to 67 s each on 16 vCPUs (AMD EPYC)."]}